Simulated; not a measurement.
{"material": "La in Pd at 800 K", "family": "solutes at the grain boundaries of liners, plugs and other chip metals", "design": {"metal": "Pd", "solute": "La", "kelvin": 800}, "subject": "A solute's segregation to high-angle grain boundaries of a metal", "method": "The DFT code: r²SCAN with PAW at 420 eV and Gaussian smearing of 0.2 eV, extrapolated to none, with spin where the host is Co, and a starting spin on solutes that may keep one. One solute lies in a crystal of 96 to 128 atoms, or at one of three high-angle boundaries in a periodic bicrystal of 80 to 112. The learned potential PET-OMat (or PET-MAD, for Ti, and for O and F in Co, Mo and W) picks up to four sites at each, and DFT relaxes them. The boundaries' widths, the harmonic vibrations and the thermal expansion come from such a potential. White and Coghlan's isotherm combines the sites. Each energy is corrected, from DFT's stress, for the strain that the cell would release if the grain could swell or the boundary widen. The boundary's stiffness is the potential's.", "check_against_measurements": {"summary": "No usable free energy of one solute was found measured in any of these metals, so the checks are on others. On fourteen pairs in Cu, Ni, Al, Pt and Nb, the change between two solutes was 0.28 eV off, against 0.46 for predicting no change, and on ten in Fe it was 0.55 against 0.35, mostly since P and S were 1.1 and 0.7 eV too strong, with nearly every large change in the right direction. The measured values were about 0.6 of ours, so the error grows with the strength. Four pairs in hcp metals were checked, which is too few for a verdict. Ca and Y in Mg (−0.37 and −0.25 eV) were near the −0.32 and −0.27 that we derived from single boundaries' profiles (Mouhib 2024, whose own value from the peak is about −0.16, and Robson 2016). Co and Cr in Zr were too strong by 1.2 and 0.5 eV, against tracer diffusion's −0.07 and 0 (Corvalán Moya 2007), and the cause is unchecked. In an as-grown Ru film, which needn't be at equilibrium, one impurity that segregates in our calculation wasn't enriched at the boundaries (Wang and co-workers). Nothing checks the deepest site or the added volume, and the clean boundaries' energies, which the reports print, failed a check against hot metals, by threefold in W and Mo.", "properties": {"free energy of segregation to the boundaries": {"bar": "unchecked", "least_change_taken_as_resolved": "0.7 eV"}}, "failed": {"a clean boundary's energy": "an error in a change of 0.60 in the logarithm, against a bar of 0.30 and 0.50 for predicting no change"}}, "limits": "Three ordered boundaries stand for a polycrystal's. The sites fill independently, so solutes neither attract nor repel one another, beyond their own images 5 to 10 Å away. Whether the solute would dissolve or precipitate isn't tested. A site is set aside if the boundary rebuilds around it and stays so without the solute. In the small cell one grain can slide about 1 Å towards a solute. Such sites are kept, and their number is rough. A solute with no preference comes out near −0.05 eV, since the sites that are counted can make several monolayers. The boundaries in Ti, hcp Co and Au include twins or other boundaries of low energy, since some that are more general rebuild in the potential. r²SCAN in the DFT code gives hcp Co a fault of −75 mJ/m², against a measured 27 (Korner 1983), and magnetises Pd, which is held nonmagnetic here. The causes are unchecked. A solute with spin starts from one state in each cell, and no lower one is sought. In test cells of non-magnetic metals, of which only Cu's had a grain boundary, other starts lowered none by more than 0.13 eV, except Co in Au (0.7 eV). At the twist boundaries of Ti and hcp Co, the k-mesh lacks some of the cell's symmetry along its long axis, which the DFT code may warn of. The effect wasn't measured.", "values": [{"property": "volume that one dissolved atom adds", "value": 13.741, "unit": "Å³"}, {"property": "free energy of segregation to the boundaries", "value": -0.81, "unit": "eV"}, {"property": "segregation energy at the deepest site that was calculated", "value": -1.248, "unit": "eV"}], "free_energy_of_segregation_eV_by_kelvin": {"400": -0.99, "500": -0.934, "600": -0.885, "700": -0.844, "800": -0.81, "900": -0.78}, "report": "Pd is fcc here, with a = 3.908 Å and a bulk modulus of 184 GPa.\nIn the grain, La (in place of one Pd, 12 neighbours at 2.84 Å and the next at 3.90) changes the volume by +13.74 Å³, or +92% of one Pd atom's. The learned potential PET-OMat relaxed that cell, and r²SCAN's forces on it were too small to ask for a further step.\nThe energy to move one La from the grain to each site, without vibrations, so that a negative one attracts it. The learned potential PET-OMat picked and first relaxed these sites, and r²SCAN in the DFT code relaxed them further wherever its forces asked for that. A site's number names a place in that clean boundary, and is the same for every solute in this metal. Its count can take in other sites that are nearly alike.\n  Σ5(210) tilt, clean 0.96 J/m² at 0 K:\n    -1.25 eV, counted as 5.9 sites/nm² (in place of one Pd, 0.6 Å from site 3, 15 neighbours at 2.81–3.35 Å and the next at 3.93)\n    -1.23 eV, counted as 5.9 sites/nm² (in place of one Pd, 0.6 Å from site 5, 15 neighbours at 2.81–3.41 Å and the next at 3.93)\n    -1.23 eV, counted as 5.9 sites/nm² (in place of one Pd, 0.0 Å from site 4, 12 neighbours at 2.93–3.00 Å and the next at 3.84)\n  Σ9(221) tilt, clean 0.80 J/m² at 0 K:\n    -0.95 eV, counted as 4.4 sites/nm² (in place of one Pd, 0.5 Å from site 3, with like sites only 2.76 Å apart, 11 neighbours at 2.64–3.18 Å and the next at 3.42)\n    -0.93 eV, counted as 4.4 sites/nm² (in place of one Pd, 0.5 Å from site 2, with like sites only 2.76 Å apart, 11 neighbours at 2.62–3.15 Å and the next at 3.44)\n    -0.55 eV, counted as 4.4 sites/nm² (in place of one Pd, 0.3 Å from site 5, with like sites only 2.76 Å apart, 13 neighbours at 2.75–3.46 Å and the next at 4.03)\n  Σ5(100) twist, clean 0.73 J/m² at 0 K:\n    -0.89 eV, counted as 5.2 sites/nm² (in place of one Pd, 0.0 Å from site 2, 12 neighbours at 2.90–2.97 Å and the next at 3.80)\n    -0.78 eV, counted as 21.0 sites/nm² (in place of one Pd, 0.3 Å from site 1, with like sites only 2.55 Å apart, 11 neighbours at 2.57–3.20 Å and the next at 3.57)\n    -0.26 eV, counted as 21.0 sites/nm² (in place of one Pd, 0.2 Å from site 3, with like sites only 2.72 Å apart, 12 neighbours at 2.76–2.99 Å and the next at 3.76)\n    Sites set aside, since the metal stayed rebuilt in the potential once the solute was gone: 1.\nTo the three boundaries together, at 800 K and a quarter of a monolayer, the free energy of segregation is -0.81 eV. It would be -1.12 without the vibrations and thermal expansion, which are the learned potential's, on the structures that it relaxed.", "cells": [{"cell": "clean grain", "k_mesh": [6, 6, 6], "energy_eV": -754458.8097940629, "stress_GPa": [[-0.1881, 0.0, 0.0], [0.0, -0.1881, -0.0], [0.0, -0.0, -0.1881]], "total_site_moment_bohr_magnetons": 0.0, "start_made_by": "the ideal lattice", "start_angstrom": {"symbols": ["Pd", "Pd", "Pd", "Pd", "Pd", "Pd", "Pd", "Pd", "Pd", "Pd", "Pd", "Pd", "Pd", "Pd", "Pd", "Pd", "Pd", "Pd", "Pd", "Pd", "Pd", "Pd", "Pd", "Pd", "Pd", "Pd", "Pd", "Pd", "Pd", "Pd", "Pd", "Pd", "Pd", "Pd", "Pd", "Pd", "Pd", "Pd", "Pd", "Pd", "Pd", "Pd", "Pd", "Pd", "Pd", "Pd", "Pd", "Pd", "Pd", "Pd", "Pd", "Pd", "Pd", "Pd", "Pd", "Pd", "Pd", "Pd", "Pd", "Pd", "Pd", "Pd", "Pd", "Pd", "Pd", "Pd", "Pd", "Pd", "Pd", "Pd", "Pd", "Pd", "Pd", "Pd", "Pd", "Pd", "Pd", "Pd", "Pd", "Pd", "Pd", "Pd", "Pd", "Pd", "Pd", "Pd", "Pd", "Pd", "Pd", "Pd", "Pd", "Pd", "Pd", "Pd", "Pd", "Pd", "Pd", "Pd", "Pd", "Pd", "Pd", "Pd", "Pd", "Pd", "Pd", "Pd", "Pd", "Pd"], "cell": [[11.7243, 0.0, 0.0], [0.0, 11.7243, 0.0], [0.0, 0.0, 11.7243]], "positions": [[0.0, 0.0, 0.0], [0.0, 1.95405, 1.95405], [1.95405, 0.0, 1.95405], [1.95405, 1.95405, 0.0], [0.0, 0.0, 3.9081], [0.0, 1.95405, 5.86215], [1.95405, 0.0, 5.86215], [1.95405, 1.95405, 3.9081], [0.0, 0.0, 7.8162], [0.0, 1.95405, 9.77025], [1.95405, 0.0, 9.77025], [1.95405, 1.95405, 7.8162], [0.0, 3.9081, 0.0], [0.0, 5.86215, 1.95405], [1.95405, 3.9081, 1.95405], [1.95405, 5.86215, 0.0], [0.0, 3.9081, 3.9081], [0.0, 5.86215, 5.86215], [1.95405, 3.9081, 5.86215], [1.95405, 5.86215, 3.9081], [0.0, 3.9081, 7.8162], [0.0, 5.86215, 9.77025], [1.95405, 3.9081, 9.77025], [1.95405, 5.86215, 7.8162], [0.0, 7.8162, 0.0], [0.0, 9.77025, 1.95405], [1.95405, 7.8162, 1.95405], [1.95405, 9.77025, 0.0], [0.0, 7.8162, 3.9081], [0.0, 9.77025, 5.86215], [1.95405, 7.8162, 5.86215], [1.95405, 9.77025, 3.9081], [0.0, 7.8162, 7.8162], [0.0, 9.77025, 9.77025], [1.95405, 7.8162, 9.77025], [1.95405, 9.77025, 7.8162], [3.9081, 0.0, 0.0], [3.9081, 1.95405, 1.95405], [5.86215, 0.0, 1.95405], [5.86215, 1.95405, 0.0], [3.9081, 0.0, 3.9081], [3.9081, 1.95405, 5.86215], [5.86215, 0.0, 5.86215], [5.86215, 1.95405, 3.9081], [3.9081, 0.0, 7.8162], [3.9081, 1.95405, 9.77025], [5.86215, 0.0, 9.77025], [5.86215, 1.95405, 7.8162], [3.9081, 3.9081, 0.0], [3.9081, 5.86215, 1.95405], [5.86215, 3.9081, 1.95405], [5.86215, 5.86215, 0.0], [3.9081, 3.9081, 3.9081], [3.9081, 5.86215, 5.86215], [5.86215, 3.9081, 5.86215], [5.86215, 5.86215, 3.9081], [3.9081, 3.9081, 7.8162], [3.9081, 5.86215, 9.77025], [5.86215, 3.9081, 9.77025], [5.86215, 5.86215, 7.8162], [3.9081, 7.8162, 0.0], [3.9081, 9.77025, 1.95405], [5.86215, 7.8162, 1.95405], [5.86215, 9.77025, 0.0], [3.9081, 7.8162, 3.9081], [3.9081, 9.77025, 5.86215], [5.86215, 7.8162, 5.86215], [5.86215, 9.77025, 3.9081], [3.9081, 7.8162, 7.8162], [3.9081, 9.77025, 9.77025], [5.86215, 7.8162, 9.77025], [5.86215, 9.77025, 7.8162], [7.8162, 0.0, 0.0], [7.8162, 1.95405, 1.95405], [9.77025, 0.0, 1.95405], [9.77025, 1.95405, 0.0], [7.8162, 0.0, 3.9081], [7.8162, 1.95405, 5.86215], [9.77025, 0.0, 5.86215], [9.77025, 1.95405, 3.9081], [7.8162, 0.0, 7.8162], [7.8162, 1.95405, 9.77025], [9.77025, 0.0, 9.77025], [9.77025, 1.95405, 7.8162], [7.8162, 3.9081, 0.0], [7.8162, 5.86215, 1.95405], [9.77025, 3.9081, 1.95405], [9.77025, 5.86215, 0.0], [7.8162, 3.9081, 3.9081], [7.8162, 5.86215, 5.86215], [9.77025, 3.9081, 5.86215], [9.77025, 5.86215, 3.9081], [7.8162, 3.9081, 7.8162], [7.8162, 5.86215, 9.77025], [9.77025, 3.9081, 9.77025], [9.77025, 5.86215, 7.8162], [7.8162, 7.8162, 0.0], [7.8162, 9.77025, 1.95405], [9.77025, 7.8162, 1.95405], [9.77025, 9.77025, 0.0], [7.8162, 7.8162, 3.9081], [7.8162, 9.77025, 5.86215], [9.77025, 7.8162, 5.86215], [9.77025, 9.77025, 3.9081], [7.8162, 7.8162, 7.8162], [7.8162, 9.77025, 9.77025], [9.77025, 7.8162, 9.77025], [9.77025, 9.77025, 7.8162]]}, "relaxed_by_dft_angstrom": {"symbols": ["Pd", "Pd", "Pd", "Pd", "Pd", "Pd", "Pd", "Pd", "Pd", "Pd", "Pd", "Pd", "Pd", "Pd", "Pd", "Pd", "Pd", "Pd", "Pd", "Pd", "Pd", "Pd", "Pd", "Pd", "Pd", "Pd", "Pd", "Pd", "Pd", "Pd", "Pd", "Pd", "Pd", "Pd", "Pd", "Pd", "Pd", "Pd", "Pd", "Pd", "Pd", "Pd", "Pd", "Pd", "Pd", "Pd", "Pd", "Pd", "Pd", "Pd", "Pd", "Pd", "Pd", "Pd", "Pd", "Pd", "Pd", "Pd", "Pd", "Pd", "Pd", "Pd", "Pd", "Pd", "Pd", "Pd", "Pd", "Pd", "Pd", "Pd", "Pd", "Pd", "Pd", "Pd", "Pd", "Pd", "Pd", "Pd", "Pd", "Pd", "Pd", "Pd", "Pd", "Pd", "Pd", "Pd", "Pd", "Pd", "Pd", "Pd", "Pd", "Pd", "Pd", "Pd", "Pd", "Pd", "Pd", "Pd", "Pd", "Pd", "Pd", "Pd", "Pd", "Pd", "Pd", "Pd", "Pd", "Pd"], "cell": [[11.7243, 0.0, 0.0], [0.0, 11.7243, 0.0], [0.0, 0.0, 11.7243]], "positions": [[0.0, 0.0, 0.0], [0.0, 1.95405, 1.95405], [1.95405, 0.0, 1.95405], [1.95405, 1.95405, 0.0], [0.0, 0.0, 3.9081], [0.0, 1.95405, 5.86215], [1.95405, 0.0, 5.86215], [1.95405, 1.95405, 3.9081], [0.0, 0.0, 7.8162], [0.0, 1.95405, 9.77025], [1.95405, 0.0, 9.77025], [1.95405, 1.95405, 7.8162], [0.0, 3.9081, 0.0], [0.0, 5.86215, 1.95405], [1.95405, 3.9081, 1.95405], [1.95405, 5.86215, 0.0], [0.0, 3.9081, 3.9081], [0.0, 5.86215, 5.86215], [1.95405, 3.9081, 5.86215], [1.95405, 5.86215, 3.9081], [0.0, 3.9081, 7.8162], [0.0, 5.86215, 9.77025], [1.95405, 3.9081, 9.77025], [1.95405, 5.86215, 7.8162], [0.0, 7.8162, 0.0], [0.0, 9.77025, 1.95405], [1.95405, 7.8162, 1.95405], [1.95405, 9.77025, 0.0], [0.0, 7.8162, 3.9081], [0.0, 9.77025, 5.86215], [1.95405, 7.8162, 5.86215], [1.95405, 9.77025, 3.9081], [0.0, 7.8162, 7.8162], [0.0, 9.77025, 9.77025], [1.95405, 7.8162, 9.77025], [1.95405, 9.77025, 7.8162], [3.9081, 0.0, 0.0], [3.9081, 1.95405, 1.95405], [5.86215, 0.0, 1.95405], [5.86215, 1.95405, 0.0], [3.9081, 0.0, 3.9081], [3.9081, 1.95405, 5.86215], [5.86215, 0.0, 5.86215], [5.86215, 1.95405, 3.9081], [3.9081, 0.0, 7.8162], [3.9081, 1.95405, 9.77025], [5.86215, 0.0, 9.77025], [5.86215, 1.95405, 7.8162], [3.9081, 3.9081, 0.0], [3.9081, 5.86215, 1.95405], [5.86215, 3.9081, 1.95405], [5.86215, 5.86215, 0.0], [3.9081, 3.9081, 3.9081], [3.9081, 5.86215, 5.86215], [5.86215, 3.9081, 5.86215], [5.86215, 5.86215, 3.9081], [3.9081, 3.9081, 7.8162], [3.9081, 5.86215, 9.77025], [5.86215, 3.9081, 9.77025], [5.86215, 5.86215, 7.8162], [3.9081, 7.8162, 0.0], [3.9081, 9.77025, 1.95405], [5.86215, 7.8162, 1.95405], [5.86215, 9.77025, 0.0], [3.9081, 7.8162, 3.9081], [3.9081, 9.77025, 5.86215], [5.86215, 7.8162, 5.86215], [5.86215, 9.77025, 3.9081], [3.9081, 7.8162, 7.8162], [3.9081, 9.77025, 9.77025], [5.86215, 7.8162, 9.77025], [5.86215, 9.77025, 7.8162], [7.8162, 0.0, 0.0], [7.8162, 1.95405, 1.95405], [9.77025, 0.0, 1.95405], [9.77025, 1.95405, 0.0], [7.8162, 0.0, 3.9081], [7.8162, 1.95405, 5.86215], [9.77025, 0.0, 5.86215], [9.77025, 1.95405, 3.9081], [7.8162, 0.0, 7.8162], [7.8162, 1.95405, 9.77025], [9.77025, 0.0, 9.77025], [9.77025, 1.95405, 7.8162], [7.8162, 3.9081, 0.0], [7.8162, 5.86215, 1.95405], [9.77025, 3.9081, 1.95405], [9.77025, 5.86215, 0.0], [7.8162, 3.9081, 3.9081], [7.8162, 5.86215, 5.86215], [9.77025, 3.9081, 5.86215], [9.77025, 5.86215, 3.9081], [7.8162, 3.9081, 7.8162], [7.8162, 5.86215, 9.77025], [9.77025, 3.9081, 9.77025], [9.77025, 5.86215, 7.8162], [7.8162, 7.8162, 0.0], [7.8162, 9.77025, 1.95405], [9.77025, 7.8162, 1.95405], [9.77025, 9.77025, 0.0], [7.8162, 7.8162, 3.9081], [7.8162, 9.77025, 5.86215], [9.77025, 7.8162, 5.86215], [9.77025, 9.77025, 3.9081], [7.8162, 7.8162, 7.8162], [7.8162, 9.77025, 9.77025], [9.77025, 7.8162, 9.77025], [9.77025, 9.77025, 7.8162]]}}, {"cell": "grain with one La", "site": "in place of one Pd, 12 neighbours at 2.84 Å and the next at 3.90", "energy_from_the_grain_eV": 0.0, "k_mesh": [6, 6, 6], "energy_eV": -753740.6211857588, "stress_GPa": [[-1.7612, -0.0, -0.0], [-0.0, -1.7612, -0.0], [-0.0, -0.0, -1.7612]], "total_site_moment_bohr_magnetons": 0.0, "start_made_by": "relaxation in the learned potential PET-OMat", "start_angstrom": {"symbols": ["La", "Pd", "Pd", "Pd", "Pd", "Pd", "Pd", "Pd", "Pd", "Pd", "Pd", "Pd", "Pd", "Pd", "Pd", "Pd", "Pd", "Pd", "Pd", "Pd", "Pd", "Pd", "Pd", "Pd", "Pd", "Pd", "Pd", "Pd", "Pd", "Pd", "Pd", "Pd", "Pd", "Pd", "Pd", "Pd", "Pd", "Pd", "Pd", "Pd", "Pd", "Pd", "Pd", "Pd", "Pd", "Pd", "Pd", "Pd", "Pd", "Pd", "Pd", "Pd", "Pd", "Pd", "Pd", "Pd", "Pd", "Pd", "Pd", "Pd", "Pd", "Pd", "Pd", "Pd", "Pd", "Pd", "Pd", "Pd", "Pd", "Pd", "Pd", "Pd", "Pd", "Pd", "Pd", "Pd", "Pd", "Pd", "Pd", "Pd", "Pd", "Pd", "Pd", "Pd", "Pd", "Pd", "Pd", "Pd", "Pd", "Pd", "Pd", "Pd", "Pd", "Pd", "Pd", "Pd", "Pd", "Pd", "Pd", "Pd", "Pd", "Pd", "Pd", "Pd", "Pd", "Pd", "Pd", "Pd"], "cell": [[11.7243, 0.0, 0.0], [0.0, 11.7243, 0.0], [0.0, 0.0, 11.7243]], "positions": [[0.001141, 0.002503, 0.005775], [0.001141, 2.011784, 2.015056], [2.010422, 0.002503, 2.015056], [2.010422, 2.011784, 0.005775], [0.001141, 0.002503, 3.909296], [0.001141, 1.958664, 5.867925], [1.957302, 0.002503, 5.867925], [1.966032, 1.967394, 3.931749], [0.001141, 0.002503, 7.826554], [0.001141, 2.011784, 9.720794], [2.010422, 0.002503, 9.720794], [1.966032, 1.967394, 7.804101], [0.001141, 3.906024, 0.005775], [0.001141, 5.864653, 1.961936], [1.966032, 3.928477, 1.970666], [1.957302, 5.864653, 0.005775], [0.001141, 3.940827, 3.944099], [0.001141, 5.864653, 5.867925], [1.964308, 3.916979, 5.867925], [1.964308, 5.864653, 3.920252], [0.001141, 3.940827, 7.791751], [0.001141, 5.864653, 9.773915], [1.966032, 3.928477, 9.765184], [1.964308, 5.864653, 7.815599], [0.001141, 7.823282, 0.005775], [0.001141, 9.717522, 2.015056], [1.966032, 7.800829, 1.970666], [2.010422, 9.717522, 0.005775], [0.001141, 7.788479, 3.944099], [0.001141, 9.770642, 5.867925], [1.964308, 7.812327, 5.867925], [1.966032, 9.761912, 3.931749], [0.001141, 7.788479, 7.791751], [0.001141, 9.717522, 9.720794], [1.966032, 7.800829, 9.765184], [1.966032, 9.761912, 7.804101], [3.904662, 0.002503, 0.005775], [3.927116, 1.967394, 1.970666], [5.863291, 0.002503, 1.961936], [5.863291, 1.958664, 0.005775], [3.939465, 0.002503, 3.944099], [3.915618, 1.96567, 5.867925], [5.863291, 0.002503, 5.867925], [5.863291, 1.96567, 3.920252], [3.939465, 0.002503, 7.791751], [3.927116, 1.967394, 9.765184], [5.863291, 0.002503, 9.773915], [5.863291, 1.96567, 7.815599], [3.939465, 3.940827, 0.005775], [3.915618, 5.864653, 1.968942], [5.863291, 3.916979, 1.968942], [5.863291, 5.864653, 0.005775], [3.913897, 3.915259, 3.918531], [3.91483, 5.864653, 5.867925], [5.863291, 3.916192, 5.867925], [5.863291, 5.864653, 3.919464], [3.913897, 3.915259, 7.81732], [3.915618, 5.864653, 9.766909], [5.863291, 3.916979, 9.766909], [5.863291, 5.864653, 7.816386], [3.939465, 7.788479, 0.005775], [3.927116, 9.761912, 1.970666], [5.863291, 7.812327, 1.968942], [5.863291, 9.770642, 0.005775], [3.913897, 7.814047, 3.918531], [3.915618, 9.763637, 5.867925], [5.863291, 7.813114, 5.867925], [5.863291, 9.763637, 3.920252], [3.913897, 7.814047, 7.81732], [3.927116, 9.761912, 9.765184], [5.863291, 7.812327, 9.766909], [5.863291, 9.763637, 7.815599], [7.82192, 0.002503, 0.005775], [7.799467, 1.967394, 1.970666], [9.71616, 0.002503, 2.015056], [9.71616, 2.011784, 0.005775], [7.787118, 0.002503, 3.944099], [7.810965, 1.96567, 5.867925], [9.769281, 0.002503, 5.867925], [9.76055, 1.967394, 3.931749], [7.787118, 0.002503, 7.791751], [7.799467, 1.967394, 9.765184], [9.71616, 0.002503, 9.720794], [9.76055, 1.967394, 7.804101], [7.787118, 3.940827, 0.005775], [7.810965, 5.864653, 1.968942], [9.76055, 3.928477, 1.970666], [9.769281, 5.864653, 0.005775], [7.812686, 3.915259, 3.918531], [7.811753, 5.864653, 5.867925], [9.762275, 3.916979, 5.867925], [9.762275, 5.864653, 3.920252], [7.812686, 3.915259, 7.81732], [7.810965, 5.864653, 9.766909], [9.76055, 3.928477, 9.765184], [9.762275, 5.864653, 7.815599], [7.787118, 7.788479, 0.005775], [7.799467, 9.761912, 1.970666], [9.76055, 7.800829, 1.970666], [9.71616, 9.717522, 0.005775], [7.812686, 7.814047, 3.918531], [7.810965, 9.763637, 5.867925], [9.762275, 7.812327, 5.867925], [9.76055, 9.761912, 3.931749], [7.812686, 7.814047, 7.81732], [7.799467, 9.761912, 9.765184], [9.76055, 7.800829, 9.765184], [9.76055, 9.761912, 7.804101]]}, "relaxed_by_dft_angstrom": {"symbols": ["La", "Pd", "Pd", "Pd", "Pd", "Pd", "Pd", "Pd", "Pd", "Pd", "Pd", "Pd", "Pd", "Pd", "Pd", "Pd", "Pd", "Pd", "Pd", "Pd", "Pd", "Pd", "Pd", "Pd", "Pd", "Pd", "Pd", "Pd", "Pd", "Pd", "Pd", "Pd", "Pd", "Pd", "Pd", "Pd", "Pd", "Pd", "Pd", "Pd", "Pd", "Pd", "Pd", "Pd", "Pd", "Pd", "Pd", "Pd", "Pd", "Pd", "Pd", "Pd", "Pd", "Pd", "Pd", "Pd", "Pd", "Pd", "Pd", "Pd", "Pd", "Pd", "Pd", "Pd", "Pd", "Pd", "Pd", "Pd", "Pd", "Pd", "Pd", "Pd", "Pd", "Pd", "Pd", "Pd", "Pd", "Pd", "Pd", "Pd", "Pd", "Pd", "Pd", "Pd", "Pd", "Pd", "Pd", "Pd", "Pd", "Pd", "Pd", "Pd", "Pd", "Pd", "Pd", "Pd", "Pd", "Pd", "Pd", "Pd", "Pd", "Pd", "Pd", "Pd", "Pd", "Pd", "Pd", "Pd"], "cell": [[11.7243, 0.0, 0.0], [0.0, 11.7243, 0.0], [0.0, 0.0, 11.7243]], "positions": [[0.001141, 0.002503, 0.005775], [0.001141, 2.011784, 2.015056], [2.010422, 0.002503, 2.015056], [2.010422, 2.011784, 0.005775], [0.001141, 0.002503, 3.909296], [0.001141, 1.958664, 5.867925], [1.957302, 0.002503, 5.867925], [1.966032, 1.967394, 3.931749], [0.001141, 0.002503, 7.826554], [0.001141, 2.011784, 9.720794], [2.010422, 0.002503, 9.720794], [1.966032, 1.967394, 7.804101], [0.001141, 3.906024, 0.005775], [0.001141, 5.864653, 1.961936], [1.966032, 3.928477, 1.970666], [1.957302, 5.864653, 0.005775], [0.001141, 3.940827, 3.944099], [0.001141, 5.864653, 5.867925], [1.964308, 3.916979, 5.867925], [1.964308, 5.864653, 3.920251], [0.001141, 3.940827, 7.791751], [0.001141, 5.864653, 9.773914], [1.966032, 3.928477, 9.765184], [1.964308, 5.864653, 7.815599], [0.001141, 7.823282, 0.005775], [0.001141, 9.717522, 2.015056], [1.966032, 7.800829, 1.970666], [2.010422, 9.717522, 0.005775], [0.001141, 7.788479, 3.944099], [0.001141, 9.770642, 5.867925], [1.964308, 7.812327, 5.867925], [1.966032, 9.761912, 3.931749], [0.001141, 7.788479, 7.791751], [0.001141, 9.717522, 9.720794], [1.966032, 7.800829, 9.765184], [1.966032, 9.761912, 7.804101], [3.904662, 0.002503, 0.005775], [3.927115, 1.967394, 1.970666], [5.863291, 0.002503, 1.961936], [5.863291, 1.958664, 0.005775], [3.939465, 0.002503, 3.944099], [3.915618, 1.96567, 5.867925], [5.863291, 0.002503, 5.867925], [5.863291, 1.96567, 3.920251], [3.939465, 0.002503, 7.791751], [3.927115, 1.967394, 9.765184], [5.863291, 0.002503, 9.773914], [5.863291, 1.96567, 7.815599], [3.939465, 3.940827, 0.005775], [3.915618, 5.864653, 1.968942], [5.863291, 3.916979, 1.968942], [5.863291, 5.864653, 0.005775], [3.913897, 3.915259, 3.918531], [3.91483, 5.864653, 5.867925], [5.863291, 3.916192, 5.867925], [5.863291, 5.864653, 3.919464], [3.913897, 3.915259, 7.817319], [3.915618, 5.864653, 9.766909], [5.863291, 3.916979, 9.766909], [5.863291, 5.864653, 7.816386], [3.939465, 7.788479, 0.005775], [3.927115, 9.761912, 1.970666], [5.863291, 7.812327, 1.968942], [5.863291, 9.770642, 0.005775], [3.913897, 7.814047, 3.918531], [3.915618, 9.763637, 5.867925], [5.863291, 7.813114, 5.867925], [5.863291, 9.763637, 3.920251], [3.913897, 7.814047, 7.817319], [3.927115, 9.761912, 9.765184], [5.863291, 7.812327, 9.766909], [5.863291, 9.763637, 7.815599], [7.82192, 0.002503, 0.005775], [7.799467, 1.967394, 1.970666], [9.71616, 0.002503, 2.015056], [9.71616, 2.011784, 0.005775], [7.787117, 0.002503, 3.944099], [7.810965, 1.96567, 5.867925], [9.769281, 0.002503, 5.867925], [9.76055, 1.967394, 3.931749], [7.787117, 0.002503, 7.791751], [7.799467, 1.967394, 9.765184], [9.71616, 0.002503, 9.720794], [9.76055, 1.967394, 7.804101], [7.787117, 3.940827, 0.005775], [7.810965, 5.864653, 1.968942], [9.76055, 3.928477, 1.970666], [9.769281, 5.864653, 0.005775], [7.812686, 3.915259, 3.918531], [7.811752, 5.864653, 5.867925], [9.762275, 3.916979, 5.867925], [9.762275, 5.864653, 3.920251], [7.812686, 3.915259, 7.817319], [7.810965, 5.864653, 9.766909], [9.76055, 3.928477, 9.765184], [9.762275, 5.864653, 7.815599], [7.787117, 7.788479, 0.005775], [7.799467, 9.761912, 1.970666], [9.76055, 7.800829, 1.970666], [9.71616, 9.717522, 0.005775], [7.812686, 7.814047, 3.918531], [7.810965, 9.763637, 5.867925], [9.762275, 7.812327, 5.867925], [9.76055, 9.761912, 3.931749], [7.812686, 7.814047, 7.817319], [7.799467, 9.761912, 9.765184], [9.76055, 7.800829, 9.765184], [9.76055, 9.761912, 7.804101]]}}, {"cell": "clean Σ5(210) tilt boundary", "k_mesh": [4, 4, 2], "energy_eV": -614736.0621304845, "stress_GPa": [[2.4553, -0.009, 0.0613], [-0.009, 2.2455, 0.0176], [0.0613, 0.0176, -0.5007]], "total_site_moment_bohr_magnetons": 0.0, "start_made_by": "relaxation in the learned potential PET-OMat", "start_angstrom": {"symbols": ["Pd", "Pd", "Pd", "Pd", "Pd", "Pd", "Pd", "Pd", "Pd", "Pd", "Pd", "Pd", "Pd", "Pd", "Pd", "Pd", "Pd", "Pd", "Pd", "Pd", "Pd", "Pd", "Pd", "Pd", "Pd", "Pd", "Pd", "Pd", "Pd", "Pd", "Pd", "Pd", "Pd", "Pd", "Pd", "Pd", "Pd", "Pd", "Pd", "Pd", "Pd", "Pd", "Pd", "Pd", "Pd", "Pd", "Pd", "Pd", "Pd", "Pd", "Pd", "Pd", "Pd", "Pd", "Pd", "Pd", "Pd", "Pd", "Pd", "Pd", "Pd", "Pd", "Pd", "Pd", "Pd", "Pd", "Pd", "Pd", "Pd", "Pd", "Pd", "Pd", "Pd", "Pd", "Pd", "Pd", "Pd", "Pd", "Pd", "Pd", "Pd", "Pd", "Pd", "Pd", "Pd", "Pd", "Pd", "Pd"], "cell": [[7.8162, 0.0, 0.0], [0.0, 8.738777, 0.0], [-1.921483, 1.092347, 19.982565]], "positions": [[0.003328, 1.117722, 15.437052], [1.962753, 2.862383, 16.657819], [0.008077, 4.580934, 17.268816], [0.009167, 1.916829, 18.228467], [1.964155, 3.718393, 19.146506], [5.872721, 1.090583, 19.993841], [1.932519, 1.739813, 0.858611], [3.887507, 3.541377, 1.77665], [3.888597, 0.877273, 2.736301], [1.933921, 2.595823, 3.347298], [1.939297, 8.709873, 4.568064], [1.952086, 2.765202, 14.203869], [3.906492, 4.481781, 13.620165], [-0.002989, 1.815455, 12.638717], [1.949822, 3.610019, 11.7161], [1.949211, 0.979267, 10.899016], [-0.005713, 2.729103, 10.002558], [1.947464, 4.47894, 9.1061], [1.946852, 1.848188, 8.289016], [3.899663, 3.642751, 7.3664], [-0.009818, 0.976425, 6.384951], [1.944588, 2.693004, 5.801248], [1.957378, 5.48711, 15.437052], [3.916803, 7.231772, 16.657819], [1.962127, 8.950322, 17.268816], [1.963217, 6.286218, 18.228467], [3.918205, 8.087782, 19.146506], [0.010571, 5.459971, 19.993841], [3.886569, 6.109202, 0.858611], [5.841557, 7.910766, 1.77665], [5.842647, 5.246661, 2.736301], [3.887971, 6.965212, 3.347298], [3.893347, 4.340485, 4.568064], [3.906136, 7.134591, 14.203869], [5.860542, 8.85117, 13.620165], [1.951061, 6.184844, 12.638717], [3.903872, 7.979407, 11.7161], [3.903261, 5.348656, 10.899016], [1.948337, 7.098492, 10.002558], [3.901514, 8.848328, 9.1061], [3.900902, 6.217576, 8.289016], [5.853713, 8.01214, 7.3664], [1.944232, 5.345814, 6.384951], [3.898638, 7.062393, 5.801248], [3.911428, 1.117722, 15.437052], [5.870853, 2.862383, 16.657819], [3.916177, 4.580934, 17.268816], [3.917267, 1.916829, 18.228467], [5.872255, 3.718393, 19.146506], [1.964621, 1.090583, 19.993841], [5.840619, 1.739813, 0.858611], [-0.020593, 3.541377, 1.77665], [-0.019503, 0.877273, 2.736301], [5.842021, 2.595823, 3.347298], [5.847397, 8.709873, 4.568064], [5.860186, 2.765202, 14.203869], [-0.001608, 4.481781, 13.620165], [3.905111, 1.815455, 12.638717], [5.857922, 3.610019, 11.7161], [5.857311, 0.979267, 10.899016], [3.902387, 2.729103, 10.002558], [5.855564, 4.47894, 9.1061], [5.854952, 1.848188, 8.289016], [-0.008437, 3.642751, 7.3664], [3.898282, 0.976425, 6.384951], [5.852688, 2.693004, 5.801248], [5.865478, 5.48711, 15.437052], [0.008703, 7.231772, 16.657819], [5.870227, 8.950322, 17.268816], [5.871317, 6.286218, 18.228467], [0.010105, 8.087782, 19.146506], [3.918671, 5.459971, 19.993841], [-0.021531, 6.109202, 0.858611], [1.933457, 7.910766, 1.77665], [1.934547, 5.246661, 2.736301], [-0.020129, 6.965212, 3.347298], [-0.014753, 4.340485, 4.568064], [-0.001964, 7.134591, 14.203869], [1.952442, 8.85117, 13.620165], [5.859161, 6.184844, 12.638717], [-0.004228, 7.979407, 11.7161], [-0.004839, 5.348656, 10.899016], [5.856437, 7.098492, 10.002558], [-0.006586, 8.848328, 9.1061], [-0.007198, 6.217576, 8.289016], [1.945613, 8.01214, 7.3664], [5.852332, 5.345814, 6.384951], [-0.009462, 7.062393, 5.801248]]}, "relaxed_by_dft_angstrom": {"symbols": ["Pd", "Pd", "Pd", "Pd", "Pd", "Pd", "Pd", "Pd", "Pd", "Pd", "Pd", "Pd", "Pd", "Pd", "Pd", "Pd", "Pd", "Pd", "Pd", "Pd", "Pd", "Pd", "Pd", "Pd", "Pd", "Pd", "Pd", "Pd", "Pd", "Pd", "Pd", "Pd", "Pd", "Pd", "Pd", "Pd", "Pd", "Pd", "Pd", "Pd", "Pd", "Pd", "Pd", "Pd", "Pd", "Pd", "Pd", "Pd", "Pd", "Pd", "Pd", "Pd", "Pd", "Pd", "Pd", "Pd", "Pd", "Pd", "Pd", "Pd", "Pd", "Pd", "Pd", "Pd", "Pd", "Pd", "Pd", "Pd", "Pd", "Pd", "Pd", "Pd", "Pd", "Pd", "Pd", "Pd", "Pd", "Pd", "Pd", "Pd", "Pd", "Pd", "Pd", "Pd", "Pd", "Pd", "Pd", "Pd"], "cell": [[7.8162, 0.0, 0.0], [0.0, 8.738777, 0.0], [-1.921483, 1.092347, 19.982565]], "positions": [[0.003328, 1.117722, 15.437052], [1.962753, 2.862383, 16.657819], [0.008077, 4.580934, 17.268816], [0.009167, 1.916829, 18.228467], [1.964155, 3.718393, 19.146506], [5.872721, 1.090583, 19.993841], [1.932519, 1.739813, 0.858611], [3.887507, 3.541377, 1.77665], [3.888597, 0.877273, 2.736301], [1.933921, 2.595823, 3.347298], [1.939297, 8.709873, 4.568064], [1.952086, 2.765202, 14.203869], [3.906492, 4.481781, 13.620165], [-0.002989, 1.815455, 12.638717], [1.949822, 3.610019, 11.7161], [1.949211, 0.979267, 10.899016], [-0.005713, 2.729103, 10.002558], [1.947464, 4.47894, 9.1061], [1.946852, 1.848188, 8.289016], [3.899663, 3.642751, 7.3664], [-0.009818, 0.976425, 6.384951], [1.944588, 2.693004, 5.801248], [1.957378, 5.48711, 15.437052], [3.916803, 7.231772, 16.657819], [1.962127, 8.950322, 17.268816], [1.963217, 6.286218, 18.228467], [3.918205, 8.087782, 19.146506], [0.010571, 5.459971, 19.993841], [3.886569, 6.109202, 0.858611], [5.841557, 7.910766, 1.77665], [5.842647, 5.246661, 2.736301], [3.887971, 6.965212, 3.347298], [3.893347, 4.340485, 4.568064], [3.906136, 7.134591, 14.203869], [5.860542, 8.85117, 13.620165], [1.951061, 6.184844, 12.638717], [3.903872, 7.979407, 11.7161], [3.903261, 5.348656, 10.899016], [1.948337, 7.098492, 10.002558], [3.901514, 8.848328, 9.1061], [3.900902, 6.217576, 8.289016], [5.853713, 8.01214, 7.3664], [1.944232, 5.345814, 6.384951], [3.898638, 7.062393, 5.801248], [3.911428, 1.117722, 15.437052], [5.870853, 2.862383, 16.657819], [3.916177, 4.580934, 17.268816], [3.917267, 1.916829, 18.228467], [5.872255, 3.718393, 19.146506], [1.964621, 1.090583, 19.993841], [5.840619, 1.739813, 0.858611], [-0.020593, 3.541377, 1.77665], [-0.019503, 0.877273, 2.736301], [5.842021, 2.595823, 3.347298], [5.847397, 8.709873, 4.568064], [5.860186, 2.765202, 14.203869], [-0.001608, 4.481781, 13.620165], [3.905111, 1.815455, 12.638717], [5.857922, 3.610019, 11.7161], [5.857311, 0.979267, 10.899016], [3.902387, 2.729103, 10.002558], [5.855564, 4.47894, 9.1061], [5.854952, 1.848188, 8.289016], [-0.008437, 3.642751, 7.3664], [3.898282, 0.976425, 6.384951], [5.852688, 2.693004, 5.801248], [5.865478, 5.48711, 15.437052], [0.008703, 7.231772, 16.657819], [5.870227, 8.950322, 17.268816], [5.871317, 6.286218, 18.228467], [0.010105, 8.087782, 19.146506], [3.918671, 5.459971, 19.993841], [-0.021531, 6.109202, 0.858611], [1.933457, 7.910766, 1.77665], [1.934547, 5.246661, 2.736301], [-0.020129, 6.965212, 3.347298], [-0.014753, 4.340485, 4.568064], [-0.001964, 7.134591, 14.203869], [1.952442, 8.85117, 13.620165], [5.859161, 6.184844, 12.638717], [-0.004228, 7.979407, 11.7161], [-0.004839, 5.348656, 10.899016], [5.856437, 7.098492, 10.002558], [-0.006586, 8.848328, 9.1061], [-0.007198, 6.217576, 8.289016], [1.945613, 8.01214, 7.3664], [5.852332, 5.345814, 6.384951], [-0.009462, 7.062393, 5.801248]]}}, {"cell": "Σ5(210) tilt boundary with one La", "site": "in place of one Pd, 0.6 Å from site 3, 15 neighbours at 2.81–3.35 Å and the next at 3.93", "energy_from_the_grain_eV": -1.248, "k_mesh": [4, 4, 2], "energy_eV": -614019.170936641, "stress_GPa": [[0.6557, -0.0031, 0.0692], [-0.0031, 0.1758, -0.0658], [0.0692, -0.0658, -1.4048]], "total_site_moment_bohr_magnetons": 0.0, "start_made_by": "relaxation in the learned potential PET-OMat", "start_angstrom": {"symbols": ["Pd", "Pd", "Pd", "Pd", "Pd", "Pd", "Pd", "Pd", "Pd", "Pd", "Pd", "Pd", "La", "Pd", "Pd", "Pd", "Pd", "Pd", "Pd", "Pd", "Pd", "Pd", "Pd", "Pd", "Pd", "Pd", "Pd", "Pd", "Pd", "Pd", "Pd", "Pd", "Pd", "Pd", "Pd", "Pd", "Pd", "Pd", "Pd", "Pd", "Pd", "Pd", "Pd", "Pd", "Pd", "Pd", "Pd", "Pd", "Pd", "Pd", "Pd", "Pd", "Pd", "Pd", "Pd", "Pd", "Pd", "Pd", "Pd", "Pd", "Pd", "Pd", "Pd", "Pd", "Pd", "Pd", "Pd", "Pd", "Pd", "Pd", "Pd", "Pd", "Pd", "Pd", "Pd", "Pd", "Pd", "Pd", "Pd", "Pd", "Pd", "Pd", "Pd", "Pd", "Pd", "Pd", "Pd", "Pd"], "cell": [[7.8162, 0.0, 0.0], [0.0, 8.738777, 0.0], [-1.921483, 1.092347, 19.982565]], "positions": [[0.003024, 1.062971, 15.533617], [1.955429, 3.076758, 16.58872], [0.006656, 4.765056, 17.342759], [0.007488, 2.108183, 18.215418], [1.966206, 3.900359, 19.129149], [5.866781, 1.291311, 20.013377], [1.932177, 1.924716, 0.840873], [3.887397, 3.731355, 1.766419], [3.888137, 1.071309, 2.767109], [1.933235, 2.785354, 3.317328], [1.935716, 8.723901, 4.57887], [1.784363, 2.444768, 14.164119], [3.908853, 4.254341, 14.139907], [-0.002184, 1.624843, 12.464195], [1.94049, 3.44658, 11.720966], [1.97398, 0.808918, 10.816873], [-0.005281, 2.567875, 9.924312], [1.955428, 4.3065, 9.105649], [1.959615, 1.694545, 8.235898], [3.900049, 3.486346, 7.338475], [-0.009958, 0.830919, 6.379819], [1.945074, 2.556476, 5.760348], [1.878936, 5.721572, 15.570529], [3.915218, 7.403908, 16.689487], [1.990526, 9.154561, 17.318095], [1.964343, 6.499578, 18.29604], [3.917704, 8.300846, 19.181742], [0.010385, 5.656123, 20.026263], [3.889102, 6.312162, 0.893306], [5.842374, 8.112891, 1.800799], [5.841538, 5.443111, 2.782558], [3.886916, 7.161053, 3.364224], [3.891118, 4.351582, 4.565642], [3.905654, 7.121473, 14.220522], [5.8798, 8.666681, 13.497912], [1.944449, 6.025149, 12.660197], [3.904421, 7.771761, 11.675613], [3.904569, 5.15325, 10.931359], [1.954973, 6.905706, 9.991624], [3.902436, 8.679158, 9.064942], [3.901919, 6.047085, 8.283249], [5.854139, 7.848871, 7.35539], [1.945352, 5.194378, 6.403353], [3.89923, 6.907344, 5.801234], [3.909168, 1.160458, 15.412712], [5.874864, 3.07819, 16.588529], [3.914477, 4.783445, 17.318514], [3.916034, 2.13592, 18.195006], [5.868338, 3.900527, 19.129097], [1.970144, 1.291279, 20.014037], [5.840338, 1.925302, 0.845031], [-0.021208, 3.731812, 1.766536], [-0.019925, 1.07032, 2.766077], [5.842485, 2.785178, 3.319855], [5.84944, 8.722175, 4.579792], [6.029072, 2.440405, 14.165385], [-0.002922, 4.371285, 13.748198], [3.905707, 1.638855, 12.602212], [5.869161, 3.446143, 11.722064], [5.834715, 0.808641, 10.817265], [3.903499, 2.577011, 9.98842], [5.849117, 4.306469, 9.105457], [5.843222, 1.69406, 8.236069], [-0.008062, 3.491247, 7.333427], [3.897877, 0.829023, 6.369458], [5.853098, 2.55626, 5.761468], [5.941973, 5.722523, 15.571738], [0.006469, 7.429776, 16.718926], [5.838711, 9.154902, 17.317006], [5.867816, 6.499637, 18.296308], [0.009468, 8.300244, 19.189257], [3.918505, 5.656944, 20.032331], [-0.024191, 6.311956, 0.893884], [1.932383, 8.114097, 1.797089], [1.935233, 5.442528, 2.773408], [-0.018687, 7.157615, 3.36778], [-0.013874, 4.354286, 4.565951], [-0.000354, 7.076338, 14.217922], [1.932843, 8.668709, 13.498795], [5.867372, 6.025748, 12.660489], [-0.002931, 7.793385, 11.650246], [-0.003867, 5.154739, 10.921799], [5.851835, 6.90585, 9.992011], [-0.005404, 8.682812, 9.068317], [-0.006803, 6.044524, 8.297713], [1.946588, 7.849158, 7.355305], [5.851249, 5.194232, 6.40127], [-0.008505, 6.907235, 5.809012]]}, "relaxed_by_dft_angstrom": {"symbols": ["Pd", "Pd", "Pd", "Pd", "Pd", "Pd", "Pd", "Pd", "Pd", "Pd", "Pd", "Pd", "La", "Pd", "Pd", "Pd", "Pd", "Pd", "Pd", "Pd", "Pd", "Pd", "Pd", "Pd", "Pd", "Pd", "Pd", "Pd", "Pd", "Pd", "Pd", "Pd", "Pd", "Pd", "Pd", "Pd", "Pd", "Pd", "Pd", "Pd", "Pd", "Pd", "Pd", "Pd", "Pd", "Pd", "Pd", "Pd", "Pd", "Pd", "Pd", "Pd", "Pd", "Pd", "Pd", "Pd", "Pd", "Pd", "Pd", "Pd", "Pd", "Pd", "Pd", "Pd", "Pd", "Pd", "Pd", "Pd", "Pd", "Pd", "Pd", "Pd", "Pd", "Pd", "Pd", "Pd", "Pd", "Pd", "Pd", "Pd", "Pd", "Pd", "Pd", "Pd", "Pd", "Pd", "Pd", "Pd"], "cell": [[7.8162, 0.0, 0.0], [0.0, 8.738777, 0.0], [-1.921483, 1.092347, 19.982565]], "positions": [[0.002409, 1.066929, 15.550526], [1.961468, 3.077713, 16.597666], [0.006405, 4.760994, 17.347429], [0.007248, 2.106772, 18.223372], [1.963287, 3.900628, 19.137202], [5.86238, 1.294401, 20.014467], [1.930855, 1.92766, 0.8451], [3.886717, 3.739401, 1.768623], [3.889426, 1.078371, 2.780676], [1.933163, 2.792157, 3.318513], [1.93636, 8.715595, 4.578461], [1.766152, 2.440291, 14.170453], [3.908523, 4.254959, 14.151922], [-0.00209, 1.623959, 12.452235], [1.938651, 3.441353, 11.718757], [1.973247, 0.803943, 10.815781], [-0.005079, 2.567636, 9.916786], [1.956944, 4.309491, 9.099959], [1.961861, 1.697496, 8.237301], [3.901035, 3.484811, 7.337971], [-0.0084, 0.825924, 6.367202], [1.947396, 2.546479, 5.765133], [1.875846, 5.718489, 15.571206], [3.9148, 7.40369, 16.68279], [1.988922, 9.150979, 17.314735], [1.964784, 6.496177, 18.295755], [3.916607, 8.297236, 19.177085], [0.009284, 5.662114, 20.028463], [3.890628, 6.316838, 0.892527], [5.842854, 8.1192, 1.798949], [5.84093, 5.450143, 2.794064], [3.88654, 7.16815, 3.360162], [3.891597, 4.347491, 4.56708], [3.906273, 7.120933, 14.207275], [5.88092, 8.668149, 13.492911], [1.940286, 6.023244, 12.65336], [3.904146, 7.773787, 11.66481], [3.904087, 5.146557, 10.93183], [1.954905, 6.904113, 9.989271], [3.902522, 8.682936, 9.059344], [3.902424, 6.045264, 8.28447], [5.851911, 7.850795, 7.352451], [1.946667, 5.189885, 6.391487], [3.900613, 6.899641, 5.801133], [3.909927, 1.159678, 15.414942], [5.868226, 3.077846, 16.597617], [3.914564, 4.784435, 17.332049], [3.915366, 2.130988, 18.198091], [5.86992, 3.900899, 19.13697], [1.972426, 1.29464, 20.015963], [5.839821, 1.930342, 0.84715], [-0.020988, 3.740788, 1.769442], [-0.021212, 1.077328, 2.779753], [5.84235, 2.795309, 3.322003], [5.850849, 8.71183, 4.580561], [6.048793, 2.438606, 14.170655], [-0.001663, 4.378171, 13.751379], [3.905513, 1.64721, 12.601847], [5.870083, 3.44105, 11.71915], [5.8346, 0.80395, 10.81644], [3.903291, 2.573792, 9.987773], [5.848028, 4.309495, 9.099646], [5.841783, 1.697233, 8.237681], [-0.007482, 3.491544, 7.328947], [3.898609, 0.823726, 6.354912], [5.853424, 2.54407, 5.766517], [5.945219, 5.718375, 15.572428], [0.005942, 7.427693, 16.721952], [5.838989, 9.15116, 17.314615], [5.866378, 6.496601, 18.296673], [0.009002, 8.302497, 19.19242], [3.917675, 5.659668, 20.037605], [-0.02717, 6.317075, 0.893833], [1.931523, 8.1202, 1.79481], [1.935634, 5.448358, 2.782792], [-0.018388, 7.162721, 3.366579], [-0.012544, 4.351678, 4.568595], [-0.001033, 7.077154, 14.216638], [1.931585, 8.668994, 13.492881], [5.870895, 6.023387, 12.653448], [-0.0035, 7.791073, 11.641879], [-0.004197, 5.14841, 10.916622], [5.851596, 6.904455, 9.989441], [-0.005728, 8.68842, 9.05798], [-0.006395, 6.047227, 8.297553], [1.950081, 7.851033, 7.35258], [5.852313, 5.189053, 6.388437], [-0.00736, 6.901932, 5.813506]]}}, {"cell": "Σ5(210) tilt boundary with one La", "site": "in place of one Pd, 0.6 Å from site 5, 15 neighbours at 2.81–3.41 Å and the next at 3.93", "energy_from_the_grain_eV": -1.231, "k_mesh": [4, 4, 2], "energy_eV": -614019.1550896574, "stress_GPa": [[0.6518, -0.0086, 0.0716], [-0.0086, 0.143, 0.3595], [0.0716, 0.3595, -1.377]], "total_site_moment_bohr_magnetons": 0.0, "start_made_by": "relaxation in the learned potential PET-OMat", "start_angstrom": {"symbols": ["Pd", "Pd", "Pd", "Pd", "Pd", "Pd", "Pd", "Pd", "Pd", "Pd", "Pd", "Pd", "Pd", "Pd", "Pd", "Pd", "Pd", "Pd", "Pd", "Pd", "Pd", "Pd", "Pd", "Pd", "Pd", "Pd", "Pd", "Pd", "Pd", "Pd", "Pd", "Pd", "Pd", "Pd", "Pd", "Pd", "Pd", "Pd", "Pd", "Pd", "Pd", "Pd", "Pd", "Pd", "Pd", "Pd", "Pd", "Pd", "Pd", "Pd", "Pd", "Pd", "Pd", "Pd", "Pd", "Pd", "Pd", "Pd", "Pd", "Pd", "Pd", "Pd", "Pd", "Pd", "Pd", "Pd", "Pd", "Pd", "La", "Pd", "Pd", "Pd", "Pd", "Pd", "Pd", "Pd", "Pd", "Pd", "Pd", "Pd", "Pd", "Pd", "Pd", "Pd", "Pd", "Pd", "Pd", "Pd"], "cell": [[7.8162, 0.0, 0.0], [0.0, 8.738777, 0.0], [-1.921483, 1.092347, 19.982565]], "positions": [[0.095356, 1.297771, 15.329829], [1.960557, 2.73083, 16.664924], [0.023431, 4.330074, 17.394851], [0.012338, 1.693373, 18.232988], [1.963081, 3.466156, 19.23234], [5.87196, 0.839981, 19.981892], [1.923957, 1.497828, 0.898095], [3.886893, 3.326649, 1.827241], [3.888163, 0.665957, 2.724086], [1.940242, 2.395892, 3.387574], [1.942927, 8.653791, 4.568887], [1.953446, 2.991734, 14.155954], [3.941753, 4.704442, 13.573814], [-0.004047, 2.0398, 12.592256], [1.950887, 3.826337, 11.682752], [1.950453, 1.174836, 10.876268], [-0.007636, 2.927478, 9.979902], [1.947571, 4.667011, 9.084661], [1.947272, 2.02089, 8.285691], [3.899988, 3.817509, 7.359894], [-0.009371, 1.134657, 6.35139], [1.942398, 2.844796, 5.810097], [1.957266, 5.381084, 15.357177], [3.722669, 6.840573, 16.711784], [1.961277, 8.773556, 17.189978], [1.961514, 6.023363, 18.433794], [3.908935, 7.860656, 19.160181], [-0.014, 5.233477, 20.091396], [3.88625, 5.900556, 0.96111], [5.846999, 7.685311, 1.798999], [5.847027, 5.052247, 2.788893], [3.888139, 6.7891, 3.416387], [3.892905, 4.28519, 4.573961], [3.90914, 7.37133, 14.27285], [5.860945, 9.07593, 13.572571], [1.951729, 6.388432, 12.663366], [3.907691, 8.16979, 11.733335], [3.911103, 5.549198, 10.892123], [1.948879, 7.282372, 10.019256], [3.901903, 9.026492, 9.105346], [3.900848, 6.388401, 8.30076], [5.856706, 8.181391, 7.380388], [1.94546, 5.507735, 6.342195], [3.896939, 7.227334, 5.83614], [3.818771, 1.298403, 15.328379], [5.8685, 2.766538, 16.669588], [3.898365, 4.32966, 17.396], [3.911147, 1.69313, 18.233087], [5.871527, 3.452205, 19.20997], [1.964046, 0.841567, 19.992986], [5.848493, 1.49783, 0.897623], [-0.021068, 3.328299, 1.841664], [-0.019392, 0.671864, 2.751418], [5.835014, 2.395258, 3.386556], [5.843119, 8.652913, 4.568215], [5.861323, 2.958686, 14.196102], [-0.03429, 4.704195, 13.573949], [3.908278, 2.040091, 12.591145], [5.859304, 3.822918, 11.695497], [5.858454, 1.174867, 10.871421], [3.906675, 2.927732, 9.979257], [5.857054, 4.666779, 9.082986], [5.856199, 2.019722, 8.280428], [-0.008466, 3.817082, 7.36027], [3.897906, 1.138049, 6.35764], [5.852095, 2.844646, 5.808096], [5.86569, 5.509163, 15.479086], [0.19693, 6.842224, 16.712408], [5.867284, 8.630747, 16.761814], [5.870084, 6.043199, 18.282595], [0.01839, 7.861441, 19.160403], [3.942368, 5.233665, 20.091283], [-0.021924, 5.908124, 0.898349], [1.927003, 7.6856, 1.799247], [1.930224, 5.052579, 2.789083], [-0.020552, 6.783024, 3.400128], [-0.014698, 4.286569, 4.577953], [-0.003449, 7.37142, 14.273371], [1.953341, 9.05061, 13.543095], [5.860789, 6.417837, 12.674768], [-0.00546, 8.170043, 11.733824], [-0.010316, 5.549768, 10.890367], [5.858047, 7.28496, 10.013238], [-0.004859, 9.027631, 9.10628], [-0.005525, 6.389762, 8.295588], [1.943018, 8.181922, 7.382224], [5.851253, 5.508058, 6.341738], [-0.010316, 7.220714, 5.822939]]}, "relaxed_by_dft_angstrom": {"symbols": ["Pd", "Pd", "Pd", "Pd", "Pd", "Pd", "Pd", "Pd", "Pd", "Pd", "Pd", "Pd", "Pd", "Pd", "Pd", "Pd", "Pd", "Pd", "Pd", "Pd", "Pd", "Pd", "Pd", "Pd", "Pd", "Pd", "Pd", "Pd", "Pd", "Pd", "Pd", "Pd", "Pd", "Pd", "Pd", "Pd", "Pd", "Pd", "Pd", "Pd", "Pd", "Pd", "Pd", "Pd", "Pd", "Pd", "Pd", "Pd", "Pd", "Pd", "Pd", "Pd", "Pd", "Pd", "Pd", "Pd", "Pd", "Pd", "Pd", "Pd", "Pd", "Pd", "Pd", "Pd", "Pd", "Pd", "Pd", "Pd", "La", "Pd", "Pd", "Pd", "Pd", "Pd", "Pd", "Pd", "Pd", "Pd", "Pd", "Pd", "Pd", "Pd", "Pd", "Pd", "Pd", "Pd", "Pd", "Pd"], "cell": [[7.8162, 0.0, 0.0], [0.0, 8.738777, 0.0], [-1.921483, 1.092347, 19.982565]], "positions": [[0.097226, 1.300406, 15.32889], [1.960485, 2.735611, 16.661975], [0.026123, 4.333292, 17.408089], [0.016051, 1.694214, 18.237373], [1.962873, 3.468216, 19.235711], [5.871889, 0.836995, 19.989899], [1.925022, 1.492993, 0.896602], [3.887026, 3.320081, 1.836996], [3.888566, 0.657916, 2.731311], [1.934834, 2.384313, 3.387585], [1.944722, 8.64802, 4.5663], [1.953332, 2.991785, 14.147839], [3.939983, 4.697592, 13.584846], [-0.005234, 2.032447, 12.590318], [1.94976, 3.820218, 11.672974], [1.94997, 1.169308, 10.875869], [-0.010839, 2.930084, 9.979048], [1.947739, 4.679898, 9.081366], [1.946689, 2.034814, 8.290699], [3.900541, 3.827507, 7.36185], [-0.009161, 1.139259, 6.33482], [1.942496, 2.852032, 5.813597], [1.956077, 5.386856, 15.346563], [3.714947, 6.83764, 16.703085], [1.961572, 8.776755, 17.189884], [1.961665, 6.028882, 18.437201], [3.906201, 7.861796, 19.157272], [-0.010604, 5.233505, 20.095892], [3.886227, 5.895858, 0.967927], [5.845966, 7.68015, 1.803318], [5.847833, 5.04617, 2.798466], [3.888476, 6.776898, 3.422669], [3.89366, 4.271256, 4.572067], [3.909338, 7.371724, 14.260082], [5.860722, 9.071037, 13.569371], [1.951511, 6.379367, 12.656549], [3.905302, 8.163349, 11.724653], [3.913605, 5.541095, 10.897144], [1.948307, 7.282487, 10.018544], [3.901732, 9.039529, 9.098587], [3.902763, 6.400658, 8.306438], [5.857714, 8.192321, 7.384155], [1.947511, 5.51314, 6.328475], [3.897413, 7.237876, 5.842557], [3.816116, 1.300191, 15.327383], [5.870103, 2.778862, 16.675375], [3.897088, 4.331912, 17.407983], [3.907981, 1.694427, 18.236962], [5.871687, 3.456915, 19.217103], [1.963733, 0.839682, 20.002556], [5.846806, 1.492657, 0.89573], [-0.020953, 3.327074, 1.841943], [-0.019294, 0.661404, 2.756201], [5.839778, 2.383188, 3.385892], [5.844141, 8.646235, 4.565678], [5.859889, 2.95683, 14.194], [-0.034144, 4.696946, 13.585294], [3.908218, 2.032134, 12.58954], [5.859196, 3.812248, 11.693945], [5.857777, 1.165325, 10.870251], [3.908794, 2.929939, 9.978931], [5.856609, 4.679679, 9.078458], [5.856789, 2.033387, 8.283194], [-0.008717, 3.828495, 7.362825], [3.8989, 1.144842, 6.343045], [5.855027, 2.852321, 5.810022], [5.865092, 5.508496, 15.475525], [0.20574, 6.840396, 16.703888], [5.866839, 8.639657, 16.751795], [5.870082, 6.054447, 18.286985], [0.020105, 7.862101, 19.158083], [3.93827, 5.233255, 20.095447], [-0.022041, 5.904873, 0.897927], [1.928532, 7.680318, 1.804032], [1.930616, 5.046733, 2.797893], [-0.020553, 6.771042, 3.398185], [-0.012745, 4.279098, 4.577966], [-0.005312, 7.370968, 14.260816], [1.952335, 9.046357, 13.543458], [5.859943, 6.405765, 12.675259], [-0.004275, 8.164021, 11.725771], [-0.013664, 5.542239, 10.895707], [5.858086, 7.286213, 10.016282], [-0.005479, 9.040147, 9.099854], [-0.00721, 6.401641, 8.300425], [1.942393, 8.19285, 7.386997], [5.850151, 5.513988, 6.324094], [-0.008144, 7.22816, 5.82588]]}}, {"cell": "Σ5(210) tilt boundary with one La", "site": "in place of one Pd, 0.0 Å from site 4, 12 neighbours at 2.93–3.00 Å and the next at 3.84", "energy_from_the_grain_eV": -1.228, "k_mesh": [4, 4, 2], "energy_eV": -614019.0989344165, "stress_GPa": [[0.8059, -0.0094, 0.0613], [-0.0094, 0.7139, -0.0613], [0.0613, -0.0613, -2.2654]], "total_site_moment_bohr_magnetons": 0.0, "start_made_by": "relaxation in the learned potential PET-OMat", "start_angstrom": {"symbols": ["Pd", "Pd", "Pd", "Pd", "Pd", "Pd", "Pd", "Pd", "Pd", "Pd", "Pd", "Pd", "Pd", "Pd", "Pd", "Pd", "Pd", "Pd", "Pd", "Pd", "Pd", "Pd", "Pd", "Pd", "Pd", "Pd", "Pd", "Pd", "Pd", "Pd", "Pd", "Pd", "Pd", "Pd", "Pd", "Pd", "Pd", "Pd", "Pd", "Pd", "Pd", "Pd", "Pd", "Pd", "Pd", "Pd", "Pd", "Pd", "Pd", "Pd", "Pd", "Pd", "Pd", "Pd", "Pd", "Pd", "Pd", "Pd", "Pd", "Pd", "Pd", "Pd", "Pd", "Pd", "Pd", "Pd", "La", "Pd", "Pd", "Pd", "Pd", "Pd", "Pd", "Pd", "Pd", "Pd", "Pd", "Pd", "Pd", "Pd", "Pd", "Pd", "Pd", "Pd", "Pd", "Pd", "Pd", "Pd"], "cell": [[7.8162, 0.0, 0.0], [0.0, 8.738777, 0.0], [-1.921483, 1.092347, 19.982565]], "positions": [[-0.009195, 1.08435, 15.442959], [1.962982, 2.824953, 16.678533], [0.030611, 4.51545, 17.401375], [0.006427, 1.84976, 18.268215], [1.963582, 3.630753, 19.22818], [5.872732, 1.022932, 20.017084], [1.916845, 1.673526, 0.897674], [3.887405, 3.486202, 1.826531], [3.888694, 0.827948, 2.755742], [1.933313, 2.542111, 3.372681], [1.940552, 8.718555, 4.574332], [1.951056, 2.822563, 14.207131], [3.881339, 4.513247, 13.487077], [-0.00346, 1.850817, 12.616196], [1.950327, 3.626916, 11.655697], [1.949967, 1.019924, 10.864405], [-0.016864, 2.775056, 9.980661], [1.948404, 4.535232, 9.073297], [1.947637, 1.910489, 8.280988], [3.900966, 3.713603, 7.361471], [-0.009401, 1.06017, 6.361437], [1.944423, 2.772329, 5.81193], [1.957358, 5.432769, 15.44101], [3.82426, 7.183721, 16.699703], [1.961123, 8.961577, 17.318262], [1.961776, 6.223496, 18.318904], [3.915958, 8.029035, 19.192906], [0.010158, 5.403383, 20.073399], [3.886551, 6.054821, 0.910394], [5.845268, 7.854639, 1.811949], [5.842684, 5.199465, 2.785235], [3.887717, 6.922317, 3.372485], [3.892922, 4.343417, 4.583344], [3.817827, 7.182154, 14.17683], [5.860525, 8.825755, 13.611875], [1.951662, 6.229777, 12.562305], [3.903534, 8.027604, 11.682607], [3.903764, 5.400266, 10.834357], [1.949259, 7.157848, 9.962751], [3.904396, 8.909185, 9.079213], [3.90092, 6.281289, 8.26173], [5.852445, 8.091934, 7.346059], [1.943284, 5.426095, 6.358948], [3.896297, 7.145363, 5.805501], [3.922972, 1.082442, 15.442924], [5.86859, 2.733707, 16.702271], [3.892811, 4.5159, 17.404887], [3.918449, 1.849251, 18.269155], [5.872269, 3.666469, 19.181375], [1.964859, 1.024431, 20.042689], [5.8567, 1.673586, 0.898003], [-0.020451, 3.488074, 1.822246], [-0.019266, 0.825517, 2.759286], [5.842673, 2.542138, 3.372304], [5.846213, 8.716875, 4.57291], [5.860174, 2.734035, 14.180045], [0.022804, 4.513827, 13.486589], [3.906355, 1.851618, 12.617096], [5.85844, 3.661888, 11.700125], [5.858044, 1.02256, 10.885488], [3.915215, 2.774998, 9.980934], [5.856104, 4.538572, 9.077071], [5.855607, 1.908347, 8.279186], [-0.009477, 3.712894, 7.361681], [3.897651, 1.058788, 6.361886], [5.850793, 2.77153, 5.810636], [5.864213, 5.438606, 15.442012], [0.097777, 7.183777, 16.699772], [5.868939, 8.824897, 17.276041], [5.870407, 6.257666, 18.311379], [0.011953, 8.029414, 19.192782], [3.91916, 5.403552, 20.074598], [-0.021114, 6.060577, 0.923625], [1.92935, 7.854867, 1.812124], [1.934673, 5.199633, 2.784471], [-0.020294, 6.918632, 3.383116], [-0.014412, 4.33853, 4.582968], [0.086478, 7.182882, 14.176497], [1.952798, 8.96069, 13.575282], [5.858927, 6.2604, 12.570728], [-0.002691, 8.027054, 11.682209], [-0.004163, 5.399856, 10.834966], [5.857154, 7.164794, 9.950107], [-0.008276, 8.908926, 9.078163], [-0.006004, 6.281004, 8.263038], [1.947024, 8.091201, 7.354414], [5.853462, 5.42669, 6.357885], [-0.008605, 7.14896, 5.811179]]}, "relaxed_by_dft_angstrom": {"symbols": ["Pd", "Pd", "Pd", "Pd", "Pd", "Pd", "Pd", "Pd", "Pd", "Pd", "Pd", "Pd", "Pd", "Pd", "Pd", "Pd", "Pd", "Pd", "Pd", "Pd", "Pd", "Pd", "Pd", "Pd", "Pd", "Pd", "Pd", "Pd", "Pd", "Pd", "Pd", "Pd", "Pd", "Pd", "Pd", "Pd", "Pd", "Pd", "Pd", "Pd", "Pd", "Pd", "Pd", "Pd", "Pd", "Pd", "Pd", "Pd", "Pd", "Pd", "Pd", "Pd", "Pd", "Pd", "Pd", "Pd", "Pd", "Pd", "Pd", "Pd", "Pd", "Pd", "Pd", "Pd", "Pd", "Pd", "La", "Pd", "Pd", "Pd", "Pd", "Pd", "Pd", "Pd", "Pd", "Pd", "Pd", "Pd", "Pd", "Pd", "Pd", "Pd", "Pd", "Pd", "Pd", "Pd", "Pd", "Pd"], "cell": [[7.8162, 0.0, 0.0], [0.0, 8.738777, 0.0], [-1.921483, 1.092347, 19.982565]], "positions": [[0.00014, 1.090877, 15.444038], [1.962484, 2.825838, 16.679277], [0.032645, 4.514684, 17.399124], [0.008347, 1.848982, 18.270808], [1.96317, 3.630909, 19.230235], [5.872349, 1.02084, 20.016262], [1.915791, 1.672798, 0.897134], [3.887321, 3.483022, 1.8299], [3.888966, 0.823768, 2.765279], [1.930768, 2.537252, 3.373218], [1.940963, 8.71593, 4.571735], [1.950901, 2.818954, 14.202694], [3.879038, 4.5094, 13.493904], [-0.003392, 1.84242, 12.616047], [1.949764, 3.620728, 11.651706], [1.949203, 1.010775, 10.864833], [-0.017535, 2.775064, 9.984113], [1.947869, 4.54326, 9.069451], [1.947909, 1.920486, 8.283969], [3.903105, 3.721325, 7.365332], [-0.007844, 1.062489, 6.346941], [1.945838, 2.779009, 5.817023], [1.956744, 5.416653, 15.438236], [3.817145, 7.193244, 16.696539], [1.9611, 8.96533, 17.321825], [1.962492, 6.219082, 18.321508], [3.915855, 8.026268, 19.193998], [0.009762, 5.401711, 20.073435], [3.88667, 6.052685, 0.911662], [5.845711, 7.853812, 1.812849], [5.841895, 5.195494, 2.794078], [3.888145, 6.91858, 3.372046], [3.893129, 4.34145, 4.582252], [3.810487, 7.188325, 14.171188], [5.859773, 8.825804, 13.615351], [1.950769, 6.219755, 12.555953], [3.903269, 8.018562, 11.67475], [3.903994, 5.390594, 10.836865], [1.948591, 7.157637, 9.962051], [3.904788, 8.920396, 9.074796], [3.901425, 6.291497, 8.265272], [5.853024, 8.0999, 7.349233], [1.943889, 5.429822, 6.351983], [3.896638, 7.147866, 5.809863], [3.912842, 1.091125, 15.44437], [5.870552, 2.732488, 16.699332], [3.891247, 4.514211, 17.400454], [3.917009, 1.848306, 18.27084], [5.872139, 3.666483, 19.183601], [1.964238, 1.023653, 20.047701], [5.856616, 1.67317, 0.896467], [-0.020598, 3.488428, 1.823563], [-0.01928, 0.820344, 2.764854], [5.844706, 2.536437, 3.371966], [5.847659, 8.712452, 4.57282], [5.859067, 2.731602, 14.181138], [0.023441, 4.509072, 13.493098], [3.904568, 1.843265, 12.615917], [5.857762, 3.653695, 11.694603], [5.857327, 1.013201, 10.890653], [3.914744, 2.775094, 9.984287], [5.855816, 4.548844, 9.074121], [5.855351, 1.917481, 8.283095], [-0.010491, 3.720421, 7.365719], [3.898023, 1.061772, 6.34523], [5.85339, 2.777012, 5.814258], [5.864397, 5.450888, 15.442222], [0.106694, 7.19287, 16.696442], [5.869741, 8.828563, 17.279312], [5.871179, 6.256268, 18.308439], [0.011713, 8.026532, 19.193825], [3.918966, 5.402045, 20.073744], [-0.021954, 6.056756, 0.920241], [1.929256, 7.853397, 1.812252], [1.936201, 5.196116, 2.79201], [-0.020239, 6.913873, 3.379931], [-0.012399, 4.341145, 4.584166], [0.092228, 7.188199, 14.171192], [1.952044, 8.960531, 13.581173], [5.858135, 6.255324, 12.569106], [-0.004005, 8.018205, 11.674409], [-0.005842, 5.3905, 10.837323], [5.856537, 7.163407, 9.952012], [-0.009084, 8.920434, 9.074196], [-0.006582, 6.291463, 8.266251], [1.947483, 8.100579, 7.357114], [5.854411, 5.430921, 6.343481], [-0.005787, 7.152996, 5.81382]]}}, {"cell": "clean Σ9(221) tilt boundary", "k_mesh": [4, 4, 2], "energy_eV": -670623.1949823946, "stress_GPa": [[1.4037, -0.0, 0.0], [-0.0, 0.1951, 0.0384], [0.0, 0.0384, -0.5038]], "total_site_moment_bohr_magnetons": 0.0, "start_made_by": "relaxation in the learned potential PET-OMat", "start_angstrom": {"symbols": ["Pd", "Pd", "Pd", "Pd", "Pd", "Pd", "Pd", "Pd", "Pd", "Pd", "Pd", "Pd", "Pd", "Pd", "Pd", "Pd", "Pd", "Pd", "Pd", "Pd", "Pd", "Pd", "Pd", "Pd", "Pd", "Pd", "Pd", "Pd", "Pd", "Pd", "Pd", "Pd", "Pd", "Pd", "Pd", "Pd", "Pd", "Pd", "Pd", "Pd", "Pd", "Pd", "Pd", "Pd", "Pd", "Pd", "Pd", "Pd", "Pd", "Pd", "Pd", "Pd", "Pd", "Pd", "Pd", "Pd", "Pd", "Pd", "Pd", "Pd", "Pd", "Pd", "Pd", "Pd", "Pd", "Pd", "Pd", "Pd", "Pd", "Pd", "Pd", "Pd", "Pd", "Pd", "Pd", "Pd", "Pd", "Pd", "Pd", "Pd", "Pd", "Pd", "Pd", "Pd", "Pd", "Pd", "Pd", "Pd", "Pd", "Pd", "Pd", "Pd", "Pd", "Pd", "Pd", "Pd"], "cell": [[8.290332, -0.0, -0.0], [0.0, 8.290332, -0.0], [-0.0, -0.829033, 21.45435]], "positions": [[0.69527, 4.89909, 16.166344], [2.076992, 0.810396, 17.327598], [0.69527, 3.049759, 17.936848], [2.076992, 5.432188, 18.452861], [0.69527, -0.615009, 19.150473], [2.076992, 1.679706, 19.903802], [0.69527, 4.024888, 20.475578], [2.076992, 6.334565, 21.094363], [0.69527, 1.134048, 0.386601], [2.076992, 3.443725, 1.005386], [0.69527, 5.788907, 1.577162], [2.076992, 8.083622, 2.330491], [0.69527, 2.036425, 3.028103], [2.076992, 4.418855, 3.544117], [0.69527, 6.658217, 4.153366], [2.076992, 2.569524, 5.31462], [2.076992, 7.167087, 15.620691], [0.69527, 1.235042, 15.027738], [2.076992, 3.478372, 14.340976], [0.69527, 5.801239, 13.632337], [2.076992, -0.168265, 13.031997], [0.69527, 2.124905, 12.386437], [2.076992, 4.421318, 11.703993], [0.69527, 6.730437, 11.05559], [2.076992, 0.738176, 10.425375], [0.69527, 3.047296, 9.776971], [2.076992, 5.343708, 9.094527], [0.69527, 7.636878, 8.448967], [2.076992, 1.667375, 7.848627], [0.69527, 3.990242, 7.139988], [2.076992, 6.233572, 6.453226], [0.69527, 0.301526, 5.860273], [3.458714, 4.89909, 16.166344], [4.840436, 0.810396, 17.327598], [3.458714, 3.049759, 17.936848], [4.840436, 5.432188, 18.452861], [3.458714, -0.615009, 19.150473], [4.840436, 1.679706, 19.903802], [3.458714, 4.024888, 20.475578], [4.840436, 6.334565, 21.094363], [3.458714, 1.134048, 0.386601], [4.840436, 3.443725, 1.005386], [3.458714, 5.788907, 1.577162], [4.840436, 8.083622, 2.330491], [3.458714, 2.036425, 3.028103], [4.840436, 4.418855, 3.544117], [3.458714, 6.658217, 4.153366], [4.840436, 2.569524, 5.31462], [4.840436, 7.167087, 15.620691], [3.458714, 1.235042, 15.027738], [4.840436, 3.478372, 14.340976], [3.458714, 5.801239, 13.632337], [4.840436, -0.168265, 13.031997], [3.458714, 2.124905, 12.386437], [4.840436, 4.421318, 11.703993], [3.458714, 6.730437, 11.05559], [4.840436, 0.738176, 10.425375], [3.458714, 3.047296, 9.776971], [4.840436, 5.343708, 9.094527], [3.458714, 7.636878, 8.448967], [4.840436, 1.667375, 7.848627], [3.458714, 3.990242, 7.139988], [4.840436, 6.233572, 6.453226], [3.458714, 0.301526, 5.860273], [6.222158, 4.89909, 16.166344], [7.60388, 0.810396, 17.327598], [6.222158, 3.049759, 17.936848], [7.60388, 5.432188, 18.452861], [6.222158, -0.615009, 19.150473], [7.60388, 1.679706, 19.903802], [6.222158, 4.024888, 20.475578], [7.60388, 6.334565, 21.094363], [6.222158, 1.134048, 0.386601], [7.60388, 3.443725, 1.005386], [6.222158, 5.788907, 1.577162], [7.60388, 8.083622, 2.330491], [6.222158, 2.036425, 3.028103], [7.60388, 4.418855, 3.544117], [6.222158, 6.658217, 4.153366], [7.60388, 2.569524, 5.31462], [7.60388, 7.167087, 15.620691], [6.222158, 1.235042, 15.027738], [7.60388, 3.478372, 14.340976], [6.222158, 5.801239, 13.632337], [7.60388, -0.168265, 13.031997], [6.222158, 2.124905, 12.386437], [7.60388, 4.421318, 11.703993], [6.222158, 6.730437, 11.05559], [7.60388, 0.738176, 10.425375], [6.222158, 3.047296, 9.776971], [7.60388, 5.343708, 9.094527], [6.222158, 7.636878, 8.448967], [7.60388, 1.667375, 7.848627], [6.222158, 3.990242, 7.139988], [7.60388, 6.233572, 6.453226], [6.222158, 0.301526, 5.860273]]}, "relaxed_by_dft_angstrom": {"symbols": ["Pd", "Pd", "Pd", "Pd", "Pd", "Pd", "Pd", "Pd", "Pd", "Pd", "Pd", "Pd", "Pd", "Pd", "Pd", "Pd", "Pd", "Pd", "Pd", "Pd", "Pd", "Pd", "Pd", "Pd", "Pd", "Pd", "Pd", "Pd", "Pd", "Pd", "Pd", "Pd", "Pd", "Pd", "Pd", "Pd", "Pd", "Pd", "Pd", "Pd", "Pd", "Pd", "Pd", "Pd", "Pd", "Pd", "Pd", "Pd", "Pd", "Pd", "Pd", "Pd", "Pd", "Pd", "Pd", "Pd", "Pd", "Pd", "Pd", "Pd", "Pd", "Pd", "Pd", "Pd", "Pd", "Pd", "Pd", "Pd", "Pd", "Pd", "Pd", "Pd", "Pd", "Pd", "Pd", "Pd", "Pd", "Pd", "Pd", "Pd", "Pd", "Pd", "Pd", "Pd", "Pd", "Pd", "Pd", "Pd", "Pd", "Pd", "Pd", "Pd", "Pd", "Pd", "Pd", "Pd"], "cell": [[8.290332, 0.0, 0.0], [0.0, 8.290332, 0.0], [0.0, -0.829033, 21.45435]], "positions": [[0.69527, 4.89909, 16.166344], [2.076992, 0.810396, 17.327598], [0.69527, 3.049759, 17.936848], [2.076992, 5.432188, 18.452861], [0.69527, -0.615009, 19.150473], [2.076992, 1.679706, 19.903802], [0.69527, 4.024888, 20.475578], [2.076992, 6.334565, 21.094363], [0.69527, 1.134048, 0.386601], [2.076992, 3.443725, 1.005386], [0.69527, 5.788907, 1.577162], [2.076992, 8.083622, 2.330491], [0.69527, 2.036425, 3.028103], [2.076992, 4.418855, 3.544117], [0.69527, 6.658217, 4.153366], [2.076992, 2.569524, 5.31462], [2.076992, 7.167087, 15.620691], [0.69527, 1.235042, 15.027738], [2.076992, 3.478372, 14.340976], [0.69527, 5.801239, 13.632337], [2.076992, -0.168265, 13.031997], [0.69527, 2.124905, 12.386437], [2.076992, 4.421318, 11.703993], [0.69527, 6.730437, 11.05559], [2.076992, 0.738176, 10.425375], [0.69527, 3.047296, 9.776971], [2.076992, 5.343708, 9.094527], [0.69527, 7.636878, 8.448967], [2.076992, 1.667375, 7.848627], [0.69527, 3.990242, 7.139988], [2.076992, 6.233572, 6.453226], [0.69527, 0.301526, 5.860273], [3.458714, 4.89909, 16.166344], [4.840436, 0.810396, 17.327598], [3.458714, 3.049759, 17.936848], [4.840436, 5.432188, 18.452861], [3.458714, -0.615009, 19.150473], [4.840436, 1.679706, 19.903802], [3.458714, 4.024888, 20.475578], [4.840436, 6.334565, 21.094363], [3.458714, 1.134048, 0.386601], [4.840436, 3.443725, 1.005386], [3.458714, 5.788907, 1.577162], [4.840436, 8.083622, 2.330491], [3.458714, 2.036425, 3.028103], [4.840436, 4.418855, 3.544117], [3.458714, 6.658217, 4.153366], [4.840436, 2.569524, 5.31462], [4.840436, 7.167087, 15.620691], [3.458714, 1.235042, 15.027738], [4.840436, 3.478372, 14.340976], [3.458714, 5.801239, 13.632337], [4.840436, -0.168265, 13.031997], [3.458714, 2.124905, 12.386437], [4.840436, 4.421318, 11.703993], [3.458714, 6.730437, 11.05559], [4.840436, 0.738176, 10.425375], [3.458714, 3.047296, 9.776971], [4.840436, 5.343708, 9.094527], [3.458714, 7.636878, 8.448967], [4.840436, 1.667375, 7.848627], [3.458714, 3.990242, 7.139988], [4.840436, 6.233572, 6.453226], [3.458714, 0.301526, 5.860273], [6.222158, 4.89909, 16.166344], [7.60388, 0.810396, 17.327598], [6.222158, 3.049759, 17.936848], [7.60388, 5.432188, 18.452861], [6.222158, -0.615009, 19.150473], [7.60388, 1.679706, 19.903802], [6.222158, 4.024888, 20.475578], [7.60388, 6.334565, 21.094363], [6.222158, 1.134048, 0.386601], [7.60388, 3.443725, 1.005386], [6.222158, 5.788907, 1.577162], [7.60388, 8.083622, 2.330491], [6.222158, 2.036425, 3.028103], [7.60388, 4.418855, 3.544117], [6.222158, 6.658217, 4.153366], [7.60388, 2.569524, 5.31462], [7.60388, 7.167087, 15.620691], [6.222158, 1.235042, 15.027738], [7.60388, 3.478372, 14.340976], [6.222158, 5.801239, 13.632337], [7.60388, -0.168265, 13.031997], [6.222158, 2.124905, 12.386437], [7.60388, 4.421318, 11.703993], [6.222158, 6.730437, 11.05559], [7.60388, 0.738176, 10.425375], [6.222158, 3.047296, 9.776971], [7.60388, 5.343708, 9.094527], [6.222158, 7.636878, 8.448967], [7.60388, 1.667375, 7.848627], [6.222158, 3.990242, 7.139988], [7.60388, 6.233572, 6.453226], [6.222158, 0.301526, 5.860273]]}}, {"cell": "Σ9(221) tilt boundary with one La", "site": "in place of one Pd, 0.5 Å from site 3, with like sites only 2.76 Å apart, 11 neighbours at 2.64–3.18 Å and the next at 3.42", "energy_from_the_grain_eV": -0.951, "k_mesh": [4, 4, 2], "energy_eV": -669905.9778061555, "stress_GPa": [[0.0172, -0.0, -0.0], [-0.0, -1.2879, -0.2431], [-0.0, -0.2431, -1.9641]], "total_site_moment_bohr_magnetons": 0.0, "start_made_by": "relaxation in the learned potential PET-OMat", "start_angstrom": {"symbols": ["Pd", "Pd", "Pd", "Pd", "Pd", "Pd", "Pd", "Pd", "Pd", "Pd", "Pd", "Pd", "Pd", "Pd", "Pd", "Pd", "Pd", "Pd", "Pd", "Pd", "Pd", "Pd", "Pd", "Pd", "Pd", "Pd", "Pd", "Pd", "Pd", "Pd", "Pd", "Pd", "Pd", "Pd", "Pd", "Pd", "Pd", "Pd", "Pd", "Pd", "Pd", "Pd", "Pd", "Pd", "Pd", "Pd", "Pd", "Pd", "Pd", "Pd", "Pd", "Pd", "Pd", "Pd", "Pd", "Pd", "Pd", "Pd", "Pd", "Pd", "Pd", "Pd", "Pd", "Pd", "Pd", "Pd", "Pd", "Pd", "Pd", "Pd", "Pd", "Pd", "Pd", "Pd", "Pd", "Pd", "Pd", "Pd", "Pd", "Pd", "La", "Pd", "Pd", "Pd", "Pd", "Pd", "Pd", "Pd", "Pd", "Pd", "Pd", "Pd", "Pd", "Pd", "Pd", "Pd"], "cell": [[8.290332, 0.0, 0.0], [0.0, 8.290332, 0.0], [0.0, -0.829033, 21.45435]], "positions": [[0.734425, 4.677036, 16.130299], [2.064265, 0.86898, 17.309569], [0.777707, 3.135065, 18.129863], [2.079497, 5.547599, 18.375992], [0.673635, -0.540937, 19.13129], [2.089567, 1.695518, 19.958526], [0.713058, 4.085992, 20.56946], [2.07771, 6.38953, 21.07677], [0.698065, 1.166628, 0.422563], [2.084799, 3.473373, 1.038769], [0.696442, 5.837872, 1.606976], [2.077915, 8.111758, 2.346766], [0.698175, 2.059972, 3.054924], [2.079679, 4.441758, 3.557965], [0.697971, 6.677247, 4.160482], [2.078757, 2.583681, 5.319025], [2.108629, 7.10418, 15.648416], [0.713535, 1.230055, 14.984733], [2.102294, 3.439643, 14.222381], [0.695155, 5.765468, 13.64155], [2.069563, -0.215143, 13.040411], [0.69451, 2.066534, 12.334209], [2.080833, 4.391352, 11.656013], [0.69578, 6.709862, 11.059092], [2.075961, 0.700644, 10.39155], [0.694323, 3.022719, 9.753831], [2.077217, 5.333917, 9.082923], [0.696174, 7.617298, 8.43125], [2.077276, 1.653433, 7.829566], [0.696141, 3.989675, 7.139649], [2.079205, 6.2287, 6.44144], [0.697576, 0.309432, 5.852685], [3.459658, 4.781887, 16.109336], [4.855051, 0.86898, 17.309569], [3.459658, 3.084939, 17.99756], [4.839819, 5.547599, 18.375992], [3.459658, -0.547281, 19.137469], [4.829749, 1.695518, 19.958526], [3.459658, 4.088343, 20.473062], [4.841607, 6.38953, 21.07677], [3.459658, 1.153943, 0.415957], [4.834518, 3.473373, 1.038769], [3.459658, 5.827265, 1.568397], [4.841401, 8.111758, 2.346766], [3.459658, 2.05473, 3.04602], [4.839637, 4.441758, 3.557965], [3.459658, 6.671184, 4.146156], [4.840559, 2.583681, 5.319025], [4.810688, 7.10418, 15.648416], [3.459658, 1.205259, 15.005385], [4.817023, 3.439643, 14.222381], [3.459658, 5.776136, 13.602621], [4.849753, -0.215143, 13.040411], [3.459658, 2.057749, 12.320324], [4.838484, 4.391352, 11.656013], [3.459658, 6.714015, 11.037879], [4.843355, 0.700644, 10.39155], [3.459658, 3.018727, 9.740646], [4.8421, 5.333917, 9.082923], [3.459658, 7.6217, 8.423306], [4.842041, 1.653433, 7.829566], [3.459658, 3.989749, 7.133995], [4.840111, 6.2287, 6.44144], [3.459658, 0.30783, 5.84067], [6.184892, 4.677036, 16.130299], [7.604824, 1.149358, 17.336597], [6.14161, 3.135065, 18.129863], [7.604824, 5.403802, 18.523486], [6.245682, -0.540937, 19.13129], [7.604824, 1.729396, 19.988231], [6.206258, 4.085992, 20.56946], [7.604824, 6.401934, 21.10884], [6.221251, 1.166628, 0.422563], [7.604824, 3.479098, 1.069713], [6.222875, 5.837872, 1.606976], [7.604824, 8.121453, 2.360017], [6.221141, 2.059972, 3.054924], [7.604824, 4.44539, 3.584843], [6.221346, 6.677247, 4.160482], [7.604824, 2.57597, 5.327216], [7.604824, 7.102959, 16.096866], [6.205782, 1.230055, 14.984733], [7.604824, 3.437173, 14.257858], [6.224161, 5.765468, 13.64155], [7.604824, -0.214832, 13.054701], [6.224807, 2.066534, 12.334209], [7.604824, 4.396896, 11.683468], [6.223537, 6.709862, 11.059092], [7.604824, 0.701624, 10.389907], [6.224993, 3.022719, 9.753831], [7.604824, 5.332779, 9.094631], [6.223143, 7.617298, 8.43125], [7.604824, 1.653294, 7.835144], [6.223176, 3.989675, 7.139649], [7.604824, 6.227337, 6.446898], [6.221741, 0.309432, 5.852685]]}, "relaxed_by_dft_angstrom": {"symbols": ["Pd", "Pd", "Pd", "Pd", "Pd", "Pd", "Pd", "Pd", "Pd", "Pd", "Pd", "Pd", "Pd", "Pd", "Pd", "Pd", "Pd", "Pd", "Pd", "Pd", "Pd", "Pd", "Pd", "Pd", "Pd", "Pd", "Pd", "Pd", "Pd", "Pd", "Pd", "Pd", "Pd", "Pd", "Pd", "Pd", "Pd", "Pd", "Pd", "Pd", "Pd", "Pd", "Pd", "Pd", "Pd", "Pd", "Pd", "Pd", "Pd", "Pd", "Pd", "Pd", "Pd", "Pd", "Pd", "Pd", "Pd", "Pd", "Pd", "Pd", "Pd", "Pd", "Pd", "Pd", "Pd", "Pd", "Pd", "Pd", "Pd", "Pd", "Pd", "Pd", "Pd", "Pd", "Pd", "Pd", "Pd", "Pd", "Pd", "Pd", "La", "Pd", "Pd", "Pd", "Pd", "Pd", "Pd", "Pd", "Pd", "Pd", "Pd", "Pd", "Pd", "Pd", "Pd", "Pd"], "cell": [[8.290332, 0.0, 0.0], [0.0, 8.290332, 0.0], [0.0, -0.829033, 21.45435]], "positions": [[0.741938, 4.654937, 16.129721], [2.07204, 0.867701, 17.310184], [0.76066, 3.117843, 18.127764], [2.081814, 5.524182, 18.38887], [0.681098, -0.549494, 19.139536], [2.088358, 1.693568, 19.959294], [0.712643, 4.082097, 20.568566], [2.077541, 6.386493, 21.082912], [0.698111, 1.169256, 0.422392], [2.084286, 3.476396, 1.044707], [0.696991, 5.838178, 1.608051], [2.079222, 8.123467, 2.340552], [0.698669, 2.071692, 3.060533], [2.078303, 4.453082, 3.570363], [0.699523, 6.699469, 4.152199], [2.079973, 2.58097, 5.321351], [2.107594, 7.110098, 15.646317], [0.715926, 1.236838, 14.988752], [2.105919, 3.446362, 14.210231], [0.696486, 5.768089, 13.638334], [2.070342, -0.209045, 13.035251], [0.692741, 2.073636, 12.331697], [2.08192, 4.396319, 11.649563], [0.692921, 6.707425, 11.054051], [2.075488, 0.700571, 10.39901], [0.69409, 3.019798, 9.748633], [2.07654, 5.331427, 9.075324], [0.696289, 7.613665, 8.433771], [2.077344, 1.648942, 7.833131], [0.695924, 3.987797, 7.139655], [2.078559, 6.227877, 6.431455], [0.69628, 0.312708, 5.861287], [3.459658, 4.788629, 16.110375], [4.847276, 0.867701, 17.310184], [3.459658, 3.084283, 18.002707], [4.837503, 5.524182, 18.38887], [3.459658, -0.557273, 19.131801], [4.830958, 1.693568, 19.959294], [3.459658, 4.080691, 20.480204], [4.841776, 6.386493, 21.082912], [3.459658, 1.154503, 0.407124], [4.835031, 3.476396, 1.044707], [3.459658, 5.827012, 1.570551], [4.840094, 8.123467, 2.340552], [3.459658, 2.072997, 3.044483], [4.841014, 4.453082, 3.570363], [3.459658, 6.690851, 4.138513], [4.839343, 2.58097, 5.321351], [4.811722, 7.110098, 15.646317], [3.459658, 1.209358, 14.996385], [4.813398, 3.446362, 14.210231], [3.459658, 5.783215, 13.597927], [4.848974, -0.209045, 13.035251], [3.459658, 2.064949, 12.317226], [4.837396, 4.396319, 11.649563], [3.459658, 6.711885, 11.031012], [4.843829, 0.700571, 10.39901], [3.459658, 3.017479, 9.731041], [4.842776, 5.331427, 9.075324], [3.459658, 7.617352, 8.425684], [4.841973, 1.648942, 7.833131], [3.459658, 3.988826, 7.131662], [4.840758, 6.227877, 6.431455], [3.459658, 0.308633, 5.851842], [6.177378, 4.654937, 16.129721], [7.604824, 1.100184, 17.347743], [6.158656, 3.117843, 18.127764], [7.604824, 5.403638, 18.522009], [6.238218, -0.549494, 19.139536], [7.604824, 1.72655, 20.003397], [6.206674, 4.082097, 20.568566], [7.604824, 6.398083, 21.117277], [6.221205, 1.169256, 0.422392], [7.604824, 3.482644, 1.078771], [6.222325, 5.838178, 1.608051], [7.604824, 8.132212, 2.356127], [6.220647, 2.071692, 3.060533], [7.604824, 4.459867, 3.595354], [6.219793, 6.699469, 4.152199], [7.604824, 2.579313, 5.329404], [7.604824, 7.082054, 16.075409], [6.20339, 1.236838, 14.988752], [7.604824, 3.436483, 14.252301], [6.222831, 5.768089, 13.638334], [7.604824, -0.207645, 13.056101], [6.226575, 2.073636, 12.331697], [7.604824, 4.399249, 11.684346], [6.226395, 6.707425, 11.054051], [7.604824, 0.702123, 10.397249], [6.225226, 3.019798, 9.748633], [7.604824, 5.328823, 9.0891], [6.223027, 7.613665, 8.433771], [7.604824, 1.648944, 7.838844], [6.223393, 3.987797, 7.139655], [7.604824, 6.22689, 6.436193], [6.223037, 0.312708, 5.861287]]}}, {"cell": "Σ9(221) tilt boundary with one La", "site": "in place of one Pd, 0.5 Å from site 2, with like sites only 2.76 Å apart, 11 neighbours at 2.62–3.15 Å and the next at 3.44", "energy_from_the_grain_eV": -0.926, "k_mesh": [4, 4, 2], "energy_eV": -669905.953846284, "stress_GPa": [[-0.0058, -0.0, -0.0], [-0.0, -1.4017, 0.4596], [-0.0, 0.4596, -1.9533]], "total_site_moment_bohr_magnetons": 0.0, "start_made_by": "relaxation in the learned potential PET-OMat", "start_angstrom": {"symbols": ["Pd", "Pd", "Pd", "Pd", "Pd", "Pd", "Pd", "Pd", "Pd", "Pd", "Pd", "Pd", "Pd", "Pd", "Pd", "Pd", "Pd", "Pd", "Pd", "Pd", "Pd", "Pd", "Pd", "Pd", "Pd", "Pd", "Pd", "Pd", "Pd", "Pd", "Pd", "Pd", "Pd", "Pd", "Pd", "Pd", "Pd", "Pd", "Pd", "Pd", "Pd", "Pd", "Pd", "Pd", "Pd", "Pd", "Pd", "Pd", "Pd", "Pd", "Pd", "Pd", "Pd", "Pd", "Pd", "Pd", "Pd", "Pd", "Pd", "Pd", "Pd", "Pd", "Pd", "Pd", "Pd", "Pd", "Pd", "Pd", "Pd", "Pd", "Pd", "Pd", "Pd", "Pd", "Pd", "Pd", "Pd", "La", "Pd", "Pd", "Pd", "Pd", "Pd", "Pd", "Pd", "Pd", "Pd", "Pd", "Pd", "Pd", "Pd", "Pd", "Pd", "Pd", "Pd", "Pd"], "cell": [[8.290332, 0.0, 0.0], [0.0, 8.290332, 0.0], [0.0, -0.829033, 21.45435]], "positions": [[0.695646, 4.908149, 16.164851], [2.076947, 0.863017, 17.300668], [0.696546, 3.092037, 17.940346], [2.077643, 5.479577, 18.432369], [0.693761, -0.561257, 19.116418], [2.077164, 1.740106, 19.875008], [0.695803, 4.069772, 20.482165], [2.080172, 6.386956, 21.040878], [0.694084, 1.212629, 0.328219], [2.068633, 3.51144, 1.015526], [0.69639, 5.837493, 1.587815], [2.104312, 8.142485, 2.199961], [0.713435, 2.057018, 2.975532], [2.109219, 4.498519, 3.588685], [0.740336, 6.914058, 4.10629], [2.064456, 2.49346, 5.290851], [2.077846, 7.172785, 15.635437], [0.697038, 1.221283, 15.016216], [2.078204, 3.468848, 14.354972], [0.696423, 5.784841, 13.647605], [2.079905, -0.196847, 13.036091], [0.698386, 2.102587, 12.412839], [2.078407, 4.395439, 11.719159], [0.6969, 6.67784, 11.077982], [2.083553, 0.702844, 10.458003], [0.698635, 3.012604, 9.814839], [2.079405, 5.277534, 9.072953], [0.710841, 7.560286, 8.538052], [2.088172, 1.645803, 7.909037], [0.676127, 3.904001, 7.115408], [2.080623, 6.106701, 6.375453], [0.771692, 0.210507, 6.077252], [3.459658, 4.911562, 16.155266], [4.842369, 0.863017, 17.300668], [3.459658, 3.090626, 17.927251], [4.841673, 5.479577, 18.432369], [3.459658, -0.55823, 19.103397], [4.842152, 1.740106, 19.875008], [3.459658, 4.067476, 20.457864], [4.839144, 6.386956, 21.040878], [3.459658, 1.220606, 0.313932], [4.850683, 3.51144, 1.015526], [3.459658, 5.827439, 1.548951], [4.815004, 8.142485, 2.199961], [3.459658, 2.089433, 2.994351], [4.810097, 4.498519, 3.588685], [3.459658, 6.802575, 4.089229], [4.85486, 2.49346, 5.290851], [4.84147, 7.172785, 15.635437], [3.459658, 1.222433, 15.01077], [4.841112, 3.468848, 14.354972], [3.459658, 5.789561, 13.633436], [4.839411, -0.196847, 13.036091], [3.459658, 2.106258, 12.403267], [4.840909, 4.395439, 11.719159], [3.459658, 6.686053, 11.043971], [4.835763, 0.702844, 10.458003], [3.459658, 3.020919, 9.807682], [4.839911, 5.277534, 9.072953], [3.459658, 7.564328, 8.449603], [4.831144, 1.645803, 7.909037], [3.459658, 3.90865, 7.121998], [4.838693, 6.106701, 6.375453], [3.459658, 0.260573, 5.94224], [6.22367, 4.908149, 16.164851], [7.604824, 0.864716, 17.305131], [6.22277, 3.092037, 17.940346], [7.604824, 5.474736, 18.446174], [6.225555, -0.561257, 19.116418], [7.604824, 1.737856, 19.874736], [6.223513, 4.069772, 20.482165], [7.604824, 6.380948, 21.068965], [6.225232, 1.212629, 0.328219], [7.604824, 3.51305, 1.037235], [6.222926, 5.837493, 1.587815], [7.604824, 8.140244, 2.233471], [6.205881, 2.057018, 2.975532], [7.604824, 4.507657, 4.031889], [6.17898, 6.914058, 4.10629], [7.604824, 2.220281, 5.327367], [7.604824, 7.171511, 15.647113], [6.222278, 1.221283, 15.016216], [7.604824, 3.465436, 14.362328], [6.222893, 5.784841, 13.647605], [7.604824, -0.199326, 13.053298], [6.22093, 2.102587, 12.412839], [7.604824, 4.387345, 11.730271], [6.222416, 6.67784, 11.077982], [7.604824, 0.697509, 10.486591], [6.220681, 3.012604, 9.814839], [7.604824, 5.266364, 9.096347], [6.208475, 7.560286, 8.538052], [7.604824, 1.613728, 7.946999], [6.243189, 3.904001, 7.115408], [7.604824, 6.230137, 6.490172], [6.147624, 0.210507, 6.077252]]}, "relaxed_by_dft_angstrom": {"symbols": ["Pd", "Pd", "Pd", "Pd", "Pd", "Pd", "Pd", "Pd", "Pd", "Pd", "Pd", "Pd", "Pd", "Pd", "Pd", "Pd", "Pd", "Pd", "Pd", "Pd", "Pd", "Pd", "Pd", "Pd", "Pd", "Pd", "Pd", "Pd", "Pd", "Pd", "Pd", "Pd", "Pd", "Pd", "Pd", "Pd", "Pd", "Pd", "Pd", "Pd", "Pd", "Pd", "Pd", "Pd", "Pd", "Pd", "Pd", "Pd", "Pd", "Pd", "Pd", "Pd", "Pd", "Pd", "Pd", "Pd", "Pd", "Pd", "Pd", "Pd", "Pd", "Pd", "Pd", "Pd", "Pd", "Pd", "Pd", "Pd", "Pd", "Pd", "Pd", "Pd", "Pd", "Pd", "Pd", "Pd", "Pd", "La", "Pd", "Pd", "Pd", "Pd", "Pd", "Pd", "Pd", "Pd", "Pd", "Pd", "Pd", "Pd", "Pd", "Pd", "Pd", "Pd", "Pd", "Pd"], "cell": [[8.290332, 0.0, 0.0], [0.0, 8.290332, 0.0], [0.0, -0.829033, 21.45435]], "positions": [[0.694952, 4.916628, 16.166721], [2.077505, 0.844211, 17.303488], [0.697184, 3.080582, 17.927892], [2.07775, 5.469065, 18.431171], [0.693264, -0.568444, 19.11904], [2.075815, 1.743483, 19.874065], [0.693186, 4.064147, 20.482313], [2.080817, 6.378148, 21.035911], [0.692462, 1.211881, 0.317179], [2.069938, 3.509345, 1.020899], [0.698766, 5.840546, 1.587959], [2.106758, 8.143843, 2.184408], [0.717283, 2.059613, 2.978672], [2.107622, 4.499181, 3.59959], [0.743411, 6.943502, 4.102038], [2.072884, 2.482844, 5.290103], [2.078006, 7.171766, 15.620002], [0.696596, 1.222766, 15.024366], [2.078546, 3.470811, 14.36224], [0.697701, 5.784512, 13.640128], [2.079835, -0.194691, 13.031291], [0.698439, 2.107559, 12.424597], [2.078776, 4.393907, 11.720959], [0.697224, 6.672844, 11.071025], [2.08362, 0.709645, 10.469632], [0.698494, 3.013629, 9.81553], [2.077968, 5.275512, 9.06469], [0.711342, 7.562721, 8.545381], [2.0875, 1.642356, 7.913245], [0.681948, 3.901726, 7.120422], [2.082313, 6.114055, 6.372209], [0.758566, 0.219109, 6.081452], [3.459658, 4.917089, 16.156778], [4.841811, 0.844211, 17.303488], [3.459658, 3.08094, 17.918241], [4.841566, 5.469065, 18.431171], [3.459658, -0.56366, 19.104757], [4.843501, 1.743483, 19.874065], [3.459658, 4.06072, 20.457588], [4.838499, 6.378148, 21.035911], [3.459658, 1.22001, 0.302838], [4.849378, 3.509345, 1.020899], [3.459658, 5.824399, 1.546607], [4.812558, 8.143843, 2.184408], [3.459658, 2.090322, 2.984959], [4.811694, 4.499181, 3.59959], [3.459658, 6.808861, 4.083869], [4.846432, 2.482844, 5.290103], [4.84131, 7.171766, 15.620002], [3.459658, 1.222263, 15.016814], [4.84077, 3.470811, 14.36224], [3.459658, 5.789556, 13.625256], [4.839481, -0.194691, 13.031291], [3.459658, 2.111889, 12.410972], [4.84054, 4.393907, 11.720959], [3.459658, 6.681721, 11.034387], [4.835696, 0.709645, 10.469632], [3.459658, 3.026331, 9.800527], [4.841348, 5.275512, 9.06469], [3.459658, 7.565288, 8.460443], [4.831816, 1.642356, 7.913245], [3.459658, 3.908304, 7.114537], [4.837003, 6.114055, 6.372209], [3.459658, 0.252965, 5.956526], [6.224364, 4.916628, 16.166721], [7.604824, 0.843661, 17.309409], [6.222132, 3.080582, 17.927892], [7.604824, 5.458404, 18.449592], [6.226052, -0.568444, 19.11904], [7.604824, 1.742383, 19.874575], [6.22613, 4.064147, 20.482313], [7.604824, 6.375406, 21.073016], [6.226854, 1.211881, 0.317179], [7.604824, 3.509359, 1.049294], [6.22055, 5.840546, 1.587959], [7.604824, 8.156038, 2.226096], [6.202033, 2.059613, 2.978672], [7.604824, 4.528016, 4.02847], [6.175905, 6.943502, 4.102038], [7.604824, 2.251667, 5.332351], [7.604824, 7.171369, 15.628812], [6.22272, 1.222766, 15.024366], [7.604824, 3.468632, 14.371152], [6.221615, 5.784512, 13.640128], [7.604824, -0.198956, 13.049312], [6.220877, 2.107559, 12.424597], [7.604824, 4.384555, 11.735992], [6.222092, 6.672844, 11.071025], [7.604824, 0.70349, 10.501182], [6.220822, 3.013629, 9.81553], [7.604824, 5.265773, 9.097622], [6.207974, 7.562721, 8.545381], [7.604824, 1.610088, 7.961753], [6.237368, 3.901726, 7.120422], [7.604824, 6.227002, 6.494086], [6.16075, 0.219109, 6.081452]]}}, {"cell": "Σ9(221) tilt boundary with one La", "site": "in place of one Pd, 0.3 Å from site 5, with like sites only 2.76 Å apart, 13 neighbours at 2.75–3.46 Å and the next at 4.03", "energy_from_the_grain_eV": -0.551, "k_mesh": [4, 4, 2], "energy_eV": -669905.5531050122, "stress_GPa": [[-0.2232, -0.0, -0.0], [-0.0, -1.0863, -0.3405], [-0.0, -0.3405, -2.3042]], "total_site_moment_bohr_magnetons": 0.0, "start_made_by": "relaxation in the learned potential PET-OMat", "start_angstrom": {"symbols": ["Pd", "Pd", "Pd", "Pd", "Pd", "Pd", "Pd", "Pd", "Pd", "Pd", "Pd", "Pd", "Pd", "Pd", "Pd", "Pd", "Pd", "Pd", "Pd", "Pd", "Pd", "Pd", "Pd", "Pd", "Pd", "Pd", "Pd", "Pd", "Pd", "Pd", "Pd", "Pd", "Pd", "Pd", "Pd", "Pd", "Pd", "Pd", "Pd", "Pd", "Pd", "Pd", "Pd", "Pd", "La", "Pd", "Pd", "Pd", "Pd", "Pd", "Pd", "Pd", "Pd", "Pd", "Pd", "Pd", "Pd", "Pd", "Pd", "Pd", "Pd", "Pd", "Pd", "Pd", "Pd", "Pd", "Pd", "Pd", "Pd", "Pd", "Pd", "Pd", "Pd", "Pd", "Pd", "Pd", "Pd", "Pd", "Pd", "Pd", "Pd", "Pd", "Pd", "Pd", "Pd", "Pd", "Pd", "Pd", "Pd", "Pd", "Pd", "Pd", "Pd", "Pd", "Pd", "Pd"], "cell": [[8.290332, 0.0, 0.0], [0.0, 8.290332, 0.0], [0.0, -0.829033, 21.45435]], "positions": [[0.69381, 4.916254, 16.161959], [2.073446, 0.777551, 17.323217], [0.692384, 3.013283, 17.886171], [2.076615, 5.369977, 18.433071], [0.697242, -0.669499, 19.127176], [2.073392, 1.625322, 19.870537], [0.686012, 3.951221, 20.429388], [2.076289, 6.237496, 21.029172], [0.700451, 1.077252, 0.358659], [2.072509, 3.355754, 0.998546], [0.672629, 5.667016, 1.528468], [2.032199, 7.906957, 2.18128], [0.668098, 1.974598, 3.079976], [2.064154, 4.444979, 3.537048], [0.685877, 6.687313, 4.155075], [2.041647, 2.699737, 5.441796], [2.078799, 7.175417, 15.612178], [0.694425, 1.270687, 15.047181], [2.07637, 3.507019, 14.348196], [0.696193, 5.83708, 13.638747], [2.077369, -0.122194, 13.056692], [0.694664, 2.166784, 12.401648], [2.076345, 4.467067, 11.729645], [0.697285, 6.794554, 11.085293], [2.076279, 0.792045, 10.457074], [0.691959, 3.110378, 9.807892], [2.075314, 5.420787, 9.146683], [0.698074, 7.708237, 8.456709], [2.071377, 1.731296, 7.904855], [0.675992, 4.111033, 7.222783], [2.079214, 6.312229, 6.467891], [0.702641, 0.379107, 5.832366], [3.459658, 4.91056, 16.163597], [4.84587, 0.777551, 17.323217], [3.459658, 3.009331, 17.890345], [4.842701, 5.369977, 18.433071], [3.459658, -0.683356, 19.086117], [4.845924, 1.625322, 19.870537], [3.459658, 3.93186, 20.44335], [4.843028, 6.237496, 21.029172], [3.459658, 1.0451, 0.299466], [4.846807, 3.355754, 0.998546], [3.459658, 5.662407, 1.538823], [4.887117, 7.906957, 2.18128], [3.459658, 1.737606, 3.214653], [4.855163, 4.444979, 3.537048], [3.459658, 6.710765, 4.157408], [4.877669, 2.699737, 5.441796], [4.840517, 7.175417, 15.612178], [3.459658, 1.270636, 15.049809], [4.842946, 3.507019, 14.348196], [3.459658, 5.833023, 13.643324], [4.841948, -0.122194, 13.056692], [3.459658, 2.166212, 12.409531], [4.842971, 4.467067, 11.729645], [3.459658, 6.78418, 11.099372], [4.843037, 0.792045, 10.457074], [3.459658, 3.10704, 9.817624], [4.844002, 5.420787, 9.146683], [3.459658, 7.688597, 8.507647], [4.847939, 1.731296, 7.904855], [3.459658, 4.089893, 7.224077], [4.840102, 6.312229, 6.467891], [3.459658, 0.365788, 5.953848], [6.225507, 4.916254, 16.161959], [7.604824, 0.769595, 17.331001], [6.226932, 3.013283, 17.886171], [7.604824, 5.388709, 18.437506], [6.222074, -0.669499, 19.127176], [7.604824, 1.625852, 19.877444], [6.233304, 3.951221, 20.429388], [7.604824, 6.270787, 21.065192], [6.218865, 1.077252, 0.358659], [7.604824, 3.342584, 1.001124], [6.246687, 5.667016, 1.528468], [7.604824, 8.009413, 2.274747], [6.251218, 1.974598, 3.079976], [7.604824, 4.421037, 3.531389], [6.233439, 6.687313, 4.155075], [7.604824, 2.676991, 5.378437], [7.604824, 7.179733, 15.605921], [6.224891, 1.270687, 15.047181], [7.604824, 3.508805, 14.344465], [6.223123, 5.83708, 13.638747], [7.604824, -0.120011, 13.04703], [6.224652, 2.166784, 12.401648], [7.604824, 4.471657, 11.726811], [6.222031, 6.794554, 11.085293], [7.604824, 0.794454, 10.434458], [6.227357, 3.110378, 9.807892], [7.604824, 5.439863, 9.153017], [6.221243, 7.708237, 8.456709], [7.604824, 1.731485, 7.86179], [6.243324, 4.111033, 7.222783], [7.604824, 6.333431, 6.470987], [6.216675, 0.379107, 5.832366]]}, "relaxed_by_dft_angstrom": {"symbols": ["Pd", "Pd", "Pd", "Pd", "Pd", "Pd", "Pd", "Pd", "Pd", "Pd", "Pd", "Pd", "Pd", "Pd", "Pd", "Pd", "Pd", "Pd", "Pd", "Pd", "Pd", "Pd", "Pd", "Pd", "Pd", "Pd", "Pd", "Pd", "Pd", "Pd", "Pd", "Pd", "Pd", "Pd", "Pd", "Pd", "Pd", "Pd", "Pd", "Pd", "Pd", "Pd", "Pd", "Pd", "La", "Pd", "Pd", "Pd", "Pd", "Pd", "Pd", "Pd", "Pd", "Pd", "Pd", "Pd", "Pd", "Pd", "Pd", "Pd", "Pd", "Pd", "Pd", "Pd", "Pd", "Pd", "Pd", "Pd", "Pd", "Pd", "Pd", "Pd", "Pd", "Pd", "Pd", "Pd", "Pd", "Pd", "Pd", "Pd", "Pd", "Pd", "Pd", "Pd", "Pd", "Pd", "Pd", "Pd", "Pd", "Pd", "Pd", "Pd", "Pd", "Pd", "Pd", "Pd"], "cell": [[8.290332, 0.0, 0.0], [0.0, 8.290332, 0.0], [0.0, -0.829033, 21.45435]], "positions": [[0.69516, 4.919962, 16.161317], [2.074054, 0.755295, 17.329379], [0.693318, 3.001985, 17.873102], [2.077274, 5.360666, 18.433336], [0.697295, -0.676366, 19.135229], [2.074865, 1.627534, 19.869614], [0.686139, 3.945033, 20.424219], [2.078213, 6.233607, 21.033899], [0.697893, 1.079527, 0.351878], [2.072192, 3.363227, 0.996287], [0.67443, 5.676109, 1.526766], [2.030275, 7.917781, 2.188122], [0.664733, 1.989433, 3.072054], [2.067507, 4.453696, 3.534409], [0.68302, 6.703991, 4.152977], [2.041568, 2.698829, 5.436861], [2.078697, 7.173639, 15.598089], [0.694193, 1.268973, 15.055341], [2.075999, 3.506983, 14.351919], [0.695581, 5.837788, 13.63378], [2.077819, -0.120673, 13.050996], [0.694787, 2.170453, 12.409543], [2.076951, 4.466959, 11.734155], [0.697369, 6.789797, 11.076577], [2.077094, 0.796224, 10.465567], [0.692065, 3.112351, 9.807947], [2.075077, 5.416891, 9.140566], [0.700093, 7.707047, 8.465124], [2.073679, 1.73217, 7.910269], [0.674962, 4.107532, 7.222351], [2.0782, 6.308153, 6.463785], [0.699318, 0.377682, 5.858146], [3.459658, 4.914301, 16.16146], [4.845262, 0.755295, 17.329379], [3.459658, 2.998704, 17.877414], [4.842042, 5.360666, 18.433336], [3.459658, -0.689525, 19.09952], [4.844451, 1.627534, 19.869614], [3.459658, 3.927539, 20.43921], [4.841103, 6.233607, 21.033899], [3.459658, 1.04902, 0.29968], [4.847124, 3.363227, 0.996287], [3.459658, 5.67624, 1.530933], [4.889041, 7.917781, 2.188122], [3.459658, 1.746711, 3.209062], [4.851809, 4.453696, 3.534409], [3.459658, 6.70611, 4.156175], [4.877748, 2.698829, 5.436861], [4.840619, 7.173639, 15.598089], [3.459658, 1.26956, 15.058561], [4.843317, 3.506983, 14.351919], [3.459658, 5.835165, 13.637431], [4.841497, -0.120673, 13.050996], [3.459658, 2.169798, 12.41801], [4.842365, 4.466959, 11.734155], [3.459658, 6.779372, 11.088639], [4.842222, 0.796224, 10.465567], [3.459658, 3.108522, 9.817634], [4.844239, 5.416891, 9.140566], [3.459658, 7.687519, 8.508799], [4.845638, 1.73217, 7.910269], [3.459658, 4.087775, 7.224818], [4.841116, 6.308153, 6.463785], [3.459658, 0.360647, 5.955768], [6.224156, 4.919962, 16.161317], [7.604824, 0.748364, 17.335707], [6.225998, 3.001985, 17.873102], [7.604824, 5.376204, 18.437051], [6.222021, -0.676366, 19.135229], [7.604824, 1.62715, 19.877164], [6.233178, 3.945033, 20.424219], [7.604824, 6.265797, 21.069062], [6.221423, 1.079527, 0.351878], [7.604824, 3.356545, 1.002488], [6.244886, 5.676109, 1.526766], [7.604824, 8.017442, 2.267655], [6.254583, 1.989433, 3.072054], [7.604824, 4.431792, 3.535147], [6.236297, 6.703991, 4.152977], [7.604824, 2.674206, 5.377276], [7.604824, 7.176961, 15.594227], [6.225123, 1.268973, 15.055341], [7.604824, 3.507947, 14.350219], [6.223736, 5.837788, 13.63378], [7.604824, -0.119323, 13.041182], [6.224529, 2.170453, 12.409543], [7.604824, 4.471262, 11.73104], [6.221947, 6.789797, 11.076577], [7.604824, 0.800184, 10.445002], [6.227251, 3.112351, 9.807947], [7.604824, 5.436353, 9.147055], [6.219223, 7.707047, 8.465124], [7.604824, 1.731735, 7.869073], [6.244355, 4.107532, 7.222351], [7.604824, 6.33287, 6.465387], [6.219998, 0.377682, 5.858146]]}}, {"cell": "clean Σ5(100) twist boundary", "k_mesh": [4, 4, 2], "energy_eV": -698565.9906423743, "stress_GPa": [[2.1605, 0.0, -0.0], [0.0, 2.1605, -0.0], [-0.0, -0.0, -0.3227]], "total_site_moment_bohr_magnetons": 0.0, "start_made_by": "relaxation in the learned potential PET-OMat", "start_angstrom": {"symbols": ["Pd", "Pd", "Pd", "Pd", "Pd", "Pd", "Pd", "Pd", "Pd", "Pd", "Pd", "Pd", "Pd", "Pd", "Pd", "Pd", "Pd", "Pd", "Pd", "Pd", "Pd", "Pd", "Pd", "Pd", "Pd", "Pd", "Pd", "Pd", "Pd", "Pd", "Pd", "Pd", "Pd", "Pd", "Pd", "Pd", "Pd", "Pd", "Pd", "Pd", "Pd", "Pd", "Pd", "Pd", "Pd", "Pd", "Pd", "Pd", "Pd", "Pd", "Pd", "Pd", "Pd", "Pd", "Pd", "Pd", "Pd", "Pd", "Pd", "Pd", "Pd", "Pd", "Pd", "Pd", "Pd", "Pd", "Pd", "Pd", "Pd", "Pd", "Pd", "Pd", "Pd", "Pd", "Pd", "Pd", "Pd", "Pd", "Pd", "Pd", "Pd", "Pd", "Pd", "Pd", "Pd", "Pd", "Pd", "Pd", "Pd", "Pd", "Pd", "Pd", "Pd", "Pd", "Pd", "Pd", "Pd", "Pd", "Pd", "Pd"], "cell": [[8.290332, -2.763444, 0.0], [2.763444, 8.290332, 0.0], [0.0, 0.0, 20.149965]], "positions": [[8.56476, 2.975949, 16.29639], [3.108449, 2.921573, 16.29639], [2.983496, 5.668816, 16.29639], [0.290629, 0.087552, 16.29639], [8.57286, 0.150028, 16.052648], [9.954582, 4.295194, 18.255777], [4.441888, 4.322598, 18.193083], [7.218542, 1.517556, 18.193083], [1.636847, 1.545944, 18.193083], [1.650056, 4.267791, 18.193083], [0.291042, 0.158407, 0.010565], [8.57286, 0.150028, 0.010565], [8.564347, 2.905094, 0.010565], [3.037594, 2.921986, 0.010565], [3.054351, 5.668403, 0.010565], [1.636847, 1.545944, 1.978013], [1.650056, 4.267791, 1.978013], [9.954582, 4.295194, 1.915319], [4.441888, 4.322598, 1.978013], [7.218542, 1.517556, 1.978013], [3.108449, 2.921573, 3.874706], [2.983496, 5.668816, 3.874706], [5.817517, 2.850996, 3.874706], [8.57286, 0.150028, 4.118448], [8.56476, 2.975949, 3.874706], [8.25255, 2.039318, 13.949689], [2.171818, 3.233783, 13.949689], [9.954582, 4.295194, 14.193431], [6.683571, -0.170282, 13.949689], [0.602839, 1.024183, 13.949689], [1.945682, 5.154667, 12.052995], [4.146263, 3.435722, 12.052995], [6.331666, 1.813182, 12.052995], [8.57286, 0.150028, 11.990302], [8.050611, 4.013763, 12.052995], [6.626639, -0.1281, 10.085548], [0.560657, 0.967251, 10.085548], [8.294732, 2.09625, 10.085548], [2.22875, 3.191601, 10.085548], [9.954582, 4.295194, 10.085548], [8.57286, 0.150028, 8.180794], [2.523723, 1.250319, 8.118101], [1.945682, 5.154667, 8.118101], [4.146263, 3.435722, 8.118101], [6.331666, 1.813182, 8.118101], [2.171818, 3.233783, 6.221407], [9.954582, 4.295194, 5.977665], [6.683571, -0.170282, 6.221407], [0.602839, 1.024183, 6.221407], [8.25255, 2.039318, 6.221407], [3.037872, 0.212505, 16.29639], [8.635337, 5.685017, 16.29639], [5.74694, 0.141928, 16.29639], [5.817517, 2.850996, 16.29639], [5.809416, 5.676916, 16.052648], [4.427694, 1.53175, 18.255777], [7.205332, -1.20429, 18.193083], [4.455098, 7.044445, 18.193083], [7.163735, 4.309388, 18.193083], [4.4135, -1.259097, 18.193083], [5.81793, 2.921851, 0.010565], [5.809416, 5.676916, 0.010565], [3.037459, 0.14165, 0.010565], [8.564482, 5.68543, 0.010565], [5.817795, 0.141515, 0.010565], [7.163735, 4.309388, 1.978013], [4.4135, -1.259097, 1.978013], [4.427694, 1.53175, 1.915319], [7.205332, -1.20429, 1.978013], [4.455098, 7.044445, 1.978013], [8.635337, 5.685017, 3.874706], [5.74694, 0.141928, 3.874706], [0.290629, 0.087552, 3.874706], [5.809416, 5.676916, 4.118448], [3.037872, 0.212505, 3.874706], [2.725662, -0.724126, 13.949689], [7.698706, 5.997227, 13.949689], [4.427694, 1.53175, 14.193431], [3.920127, 5.356606, 13.949689], [6.129727, 3.787627, 13.949689], [4.709126, -0.372221, 12.052995], [6.909707, -2.091166, 12.052995], [3.568222, 7.34007, 12.052995], [5.809416, 5.676916, 11.990302], [2.523723, 1.250319, 12.052995], [3.863195, 5.398788, 10.085548], [6.087545, 3.730695, 10.085548], [2.767844, -0.667194, 10.085548], [7.755638, 5.955045, 10.085548], [4.427694, 1.53175, 10.085548], [5.809416, 5.676916, 8.180794], [8.050611, 4.013763, 8.118101], [4.709126, -0.372221, 8.118101], [6.909707, -2.091166, 8.118101], [3.568222, 7.34007, 8.118101], [7.698706, 5.997227, 6.221407], [4.427694, 1.53175, 5.977665], [3.920127, 5.356606, 6.221407], [6.129727, 3.787627, 6.221407], [2.725662, -0.724126, 6.221407]]}, "relaxed_by_dft_angstrom": {"symbols": ["Pd", "Pd", "Pd", "Pd", "Pd", "Pd", "Pd", "Pd", "Pd", "Pd", "Pd", "Pd", "Pd", "Pd", "Pd", "Pd", "Pd", "Pd", "Pd", "Pd", "Pd", "Pd", "Pd", "Pd", "Pd", "Pd", "Pd", "Pd", "Pd", "Pd", "Pd", "Pd", "Pd", "Pd", "Pd", "Pd", "Pd", "Pd", "Pd", "Pd", "Pd", "Pd", "Pd", "Pd", "Pd", "Pd", "Pd", "Pd", "Pd", "Pd", "Pd", "Pd", "Pd", "Pd", "Pd", "Pd", "Pd", "Pd", "Pd", "Pd", "Pd", "Pd", "Pd", "Pd", "Pd", "Pd", "Pd", "Pd", "Pd", "Pd", "Pd", "Pd", "Pd", "Pd", "Pd", "Pd", "Pd", "Pd", "Pd", "Pd", "Pd", "Pd", "Pd", "Pd", "Pd", "Pd", "Pd", "Pd", "Pd", "Pd", "Pd", "Pd", "Pd", "Pd", "Pd", "Pd", "Pd", "Pd", "Pd", "Pd"], "cell": [[8.290332, -2.763444, 0.0], [2.763444, 8.290332, 0.0], [0.0, 0.0, 20.149965]], "positions": [[8.561936, 2.984952, 16.293233], [3.117452, 2.924397, 16.293233], [2.974493, 5.665992, 16.293233], [0.293453, 0.078549, 16.293233], [8.57286, 0.150028, 16.050389], [9.954582, 4.295194, 18.257148], [4.439693, 4.324836, 18.194437], [7.22078, 1.519752, 18.194437], [1.634609, 1.543749, 18.194437], [1.652252, 4.265553, 18.194437], [0.287101, 0.160391, 0.010565], [8.57286, 0.150028, 0.010565], [8.568288, 2.90311, 0.010565], [3.03561, 2.918045, 0.010565], [3.056334, 5.672344, 0.010565], [1.634609, 1.543749, 1.976659], [1.652252, 4.265553, 1.976659], [9.954582, 4.295194, 1.913948], [4.439693, 4.324836, 1.976659], [7.22078, 1.519752, 1.976659], [3.117452, 2.924397, 3.877863], [2.974493, 5.665992, 3.877863], [5.820341, 2.841993, 3.877863], [8.57286, 0.150028, 4.120707], [8.561936, 2.984952, 3.877863], [8.244889, 2.03381, 13.952845], [2.16631, 3.241444, 13.952845], [9.954582, 4.295194, 14.19569], [6.689079, -0.177943, 13.952845], [0.6105, 1.029691, 13.952845], [1.948781, 5.15514, 12.051642], [4.143164, 3.435249, 12.051642], [6.331193, 1.816281, 12.051642], [8.57286, 0.150028, 11.988931], [8.051084, 4.010664, 12.051642], [6.627417, -0.123757, 10.085548], [0.556313, 0.968029, 10.085548], [8.299075, 2.095472, 10.085548], [2.227972, 3.187257, 10.085548], [9.954582, 4.295194, 10.085548], [8.57286, 0.150028, 8.182165], [2.524196, 1.24722, 8.119454], [1.948781, 5.15514, 8.119454], [4.143164, 3.435249, 8.119454], [6.331193, 1.816281, 8.119454], [2.16631, 3.241444, 6.21825], [9.954582, 4.295194, 5.975406], [6.689079, -0.177943, 6.21825], [0.6105, 1.029691, 6.21825], [8.244889, 2.03381, 6.21825], [3.035048, 0.221508, 16.293233], [8.64434, 5.687841, 16.293233], [5.737937, 0.139104, 16.293233], [5.820341, 2.841993, 16.293233], [5.809416, 5.676916, 16.050389], [4.427694, 1.53175, 18.257148], [7.203137, -1.202052, 18.194437], [4.457336, 7.04664, 18.194437], [7.161497, 4.307193, 18.194437], [4.415696, -1.261335, 18.194437], [5.813989, 2.923835, 0.010565], [5.809416, 5.676916, 0.010565], [3.0414, 0.139666, 0.010565], [8.562498, 5.681489, 0.010565], [5.819778, 0.145456, 0.010565], [7.161497, 4.307193, 1.976659], [4.415696, -1.261335, 1.976659], [4.427694, 1.53175, 1.913948], [7.203137, -1.202052, 1.976659], [4.457336, 7.04664, 1.976659], [8.64434, 5.687841, 3.877863], [5.737937, 0.139104, 3.877863], [0.293453, 0.078549, 3.877863], [5.809416, 5.676916, 4.120707], [3.035048, 0.221508, 3.877863], [2.718001, -0.729634, 13.952845], [7.693198, 6.004888, 13.952845], [4.427694, 1.53175, 14.19569], [3.925635, 5.348945, 13.952845], [6.137388, 3.793135, 13.952845], [4.712225, -0.371748, 12.051642], [6.906608, -2.091639, 12.051642], [3.567749, 7.343169, 12.051642], [5.809416, 5.676916, 11.988931], [2.524196, 1.24722, 12.051642], [3.863973, 5.403131, 10.085548], [6.083201, 3.731473, 10.085548], [2.772187, -0.667972, 10.085548], [7.75486, 5.950701, 10.085548], [4.427694, 1.53175, 10.085548], [5.809416, 5.676916, 8.182165], [8.051084, 4.010664, 8.119454], [4.712225, -0.371748, 8.119454], [6.906608, -2.091639, 8.119454], [3.567749, 7.343169, 8.119454], [7.693198, 6.004888, 6.21825], [4.427694, 1.53175, 5.975406], [3.925635, 5.348945, 6.21825], [6.137388, 3.793135, 6.21825], [2.718001, -0.729634, 6.21825]]}}, {"cell": "Σ5(100) twist boundary with one La", "site": "in place of one Pd, 0.0 Å from site 2, 12 neighbours at 2.90–2.97 Å and the next at 3.80", "energy_from_the_grain_eV": -0.887, "k_mesh": [4, 4, 2], "energy_eV": -697848.6999007448, "stress_GPa": [[0.7032, 0.0, -0.0], [0.0, 0.7032, 0.0], [-0.0, 0.0, -1.8386]], "total_site_moment_bohr_magnetons": 0.0, "start_made_by": "relaxation in the learned potential PET-OMat", "start_angstrom": {"symbols": ["Pd", "Pd", "Pd", "Pd", "Pd", "Pd", "Pd", "Pd", "Pd", "Pd", "Pd", "Pd", "Pd", "Pd", "Pd", "Pd", "Pd", "Pd", "Pd", "Pd", "Pd", "Pd", "Pd", "Pd", "Pd", "Pd", "Pd", "Pd", "Pd", "Pd", "Pd", "Pd", "Pd", "Pd", "Pd", "Pd", "Pd", "Pd", "Pd", "Pd", "Pd", "Pd", "Pd", "Pd", "Pd", "Pd", "Pd", "Pd", "Pd", "Pd", "Pd", "Pd", "Pd", "Pd", "Pd", "Pd", "Pd", "Pd", "Pd", "Pd", "Pd", "Pd", "Pd", "Pd", "Pd", "Pd", "Pd", "Pd", "Pd", "Pd", "Pd", "Pd", "Pd", "Pd", "Pd", "Pd", "Pd", "La", "Pd", "Pd", "Pd", "Pd", "Pd", "Pd", "Pd", "Pd", "Pd", "Pd", "Pd", "Pd", "Pd", "Pd", "Pd", "Pd", "Pd", "Pd", "Pd", "Pd", "Pd", "Pd"], "cell": [[8.290332, -2.763444, 0.0], [2.763444, 8.290332, 0.0], [0.0, 0.0, 20.149965]], "positions": [[8.571017, 2.989794, 16.321763], [3.065323, 2.957657, 16.354674], [2.973836, 5.677824, 16.321763], [0.285806, 0.080644, 16.321763], [8.573577, 0.153497, 16.076614], [9.955299, 4.298663, 18.295048], [4.437737, 4.332151, 18.234285], [7.225344, 1.525893, 18.234285], [1.631479, 1.544545, 18.234285], [1.634193, 4.288215, 18.249025], [0.29464, 0.156647, 0.050619], [8.573577, 0.153497, 0.044137], [8.562183, 2.913792, 0.050619], [3.036805, 2.916897, 0.033958], [3.049837, 5.668991, 0.050619], [1.638788, 1.546219, 1.994212], [1.649602, 4.265454, 1.995759], [9.955299, 4.298663, 1.938167], [4.439411, 4.324842, 1.994212], [7.218035, 1.524219, 1.994212], [3.120432, 2.926368, 3.883014], [2.971789, 5.665263, 3.882765], [5.81956, 2.843198, 3.883014], [8.573577, 0.153497, 4.126195], [8.558455, 2.991842, 3.882765], [8.182189, 2.084035, 13.964628], [2.07646, 3.288275, 13.950423], [9.955299, 4.298663, 14.204883], [6.780363, -0.217837, 13.950423], [0.674634, 0.986403, 13.964628], [1.921865, 5.167483, 12.031025], [4.126161, 3.470139, 11.999324], [6.363331, 1.83747, 11.999324], [8.573577, 0.153497, 11.959036], [8.060676, 4.041766, 12.031025], [6.638104, -0.124626, 10.054107], [0.541863, 0.961521, 10.042839], [8.314959, 2.108917, 10.042839], [2.218719, 3.195063, 10.054107], [9.955299, 4.298663, 10.05216], [8.573577, 0.153497, 8.159398], [2.528284, 1.250757, 8.106982], [1.953561, 5.161718, 8.087834], [4.14395, 3.435346, 8.106982], [6.328539, 1.819681, 8.106982], [2.169267, 3.244783, 6.211598], [9.955299, 4.298663, 5.957531], [6.687556, -0.174345, 6.211598], [0.615278, 1.038885, 6.208573], [8.241545, 2.031553, 6.208573], [3.005973, 0.172131, 16.354674], [8.64643, 5.682946, 16.321763], [5.7915, 0.112781, 16.354674], [5.85085, 2.898307, 16.354674], [5.810133, 5.680385, 16.076614], [4.428411, 1.535219, 18.26191], [7.22263, -1.217777, 18.249025], [4.43886, 7.031332, 18.249025], [7.181407, 4.329438, 18.249025], [4.419086, -1.261713, 18.234285], [5.810089, 2.926826, 0.033958], [5.810133, 5.680385, 0.044137], [3.046734, 0.143613, 0.033958], [8.570429, 5.691779, 0.050619], [5.820017, 0.153541, 0.033958], [7.158646, 4.314029, 1.995759], [4.417412, -1.254404, 1.994212], [4.428411, 1.535219, 1.929167], [7.207221, -1.195016, 1.995759], [4.46162, 7.046741, 1.995759], [8.648478, 5.695507, 3.882765], [5.736391, 0.14407, 3.883014], [0.298368, 0.078596, 3.882765], [5.810133, 5.680385, 4.126195], [3.037263, 0.227239, 3.883014], [2.675356, -0.816733, 13.950423], [7.740672, 6.071774, 13.964628], [4.428411, 1.535219, 14.225594], [3.879595, 5.288996, 13.964628], [6.181467, 3.887171, 13.950423], [4.730662, -0.399701, 11.999324], [6.934958, -2.097045, 12.031025], [3.559591, 7.319004, 12.031025], [5.810133, 5.680385, 11.959036], [2.493492, 1.232968, 11.999324], [3.854713, 5.421766, 10.042839], [6.088256, 3.744911, 10.054107], [2.768566, -0.674473, 10.054107], [7.765554, 5.939003, 10.042839], [4.428411, 1.535219, 10.08272], [5.810133, 5.680385, 8.159398], [8.05491, 4.01007, 8.087834], [4.712873, -0.364908, 8.106982], [6.903262, -2.09128, 8.087834], [3.565357, 7.3507, 8.087834], [7.688189, 6.012418, 6.208573], [4.428411, 1.535219, 5.971634], [3.932078, 5.348352, 6.208573], [6.137976, 3.794363, 6.211598], [2.718847, -0.723925, 6.211598]]}, "relaxed_by_dft_angstrom": {"symbols": ["Pd", "Pd", "Pd", "Pd", "Pd", "Pd", "Pd", "Pd", "Pd", "Pd", "Pd", "Pd", "Pd", "Pd", "Pd", "Pd", "Pd", "Pd", "Pd", "Pd", "Pd", "Pd", "Pd", "Pd", "Pd", "Pd", "Pd", "Pd", "Pd", "Pd", "Pd", "Pd", "Pd", "Pd", "Pd", "Pd", "Pd", "Pd", "Pd", "Pd", "Pd", "Pd", "Pd", "Pd", "Pd", "Pd", "Pd", "Pd", "Pd", "Pd", "Pd", "Pd", "Pd", "Pd", "Pd", "Pd", "Pd", "Pd", "Pd", "Pd", "Pd", "Pd", "Pd", "Pd", "Pd", "Pd", "Pd", "Pd", "Pd", "Pd", "Pd", "Pd", "Pd", "Pd", "Pd", "Pd", "Pd", "La", "Pd", "Pd", "Pd", "Pd", "Pd", "Pd", "Pd", "Pd", "Pd", "Pd", "Pd", "Pd", "Pd", "Pd", "Pd", "Pd", "Pd", "Pd", "Pd", "Pd", "Pd", "Pd"], "cell": [[8.290332, -2.763444, 0.0], [2.763444, 8.290332, 0.0], [0.0, 0.0, 20.149965]], "positions": [[8.571017, 2.989794, 16.321763], [3.065323, 2.957657, 16.354674], [2.973836, 5.677824, 16.321763], [0.285806, 0.080644, 16.321763], [8.573577, 0.153497, 16.076614], [9.955299, 4.298663, 18.295048], [4.437737, 4.332151, 18.234285], [7.225344, 1.525893, 18.234285], [1.631479, 1.544545, 18.234285], [1.634193, 4.288215, 18.249025], [0.29464, 0.156646, 0.050619], [8.573577, 0.153497, 0.044137], [8.562183, 2.913792, 0.050619], [3.036805, 2.916897, 0.033958], [3.049838, 5.668991, 0.050619], [1.638788, 1.546219, 1.994212], [1.649602, 4.265454, 1.995759], [9.955299, 4.298663, 1.938167], [4.439411, 4.324842, 1.994212], [7.218035, 1.524219, 1.994212], [3.120432, 2.926368, 3.883014], [2.971789, 5.665263, 3.882765], [5.81956, 2.843198, 3.883014], [8.573577, 0.153497, 4.126195], [8.558455, 2.991842, 3.882765], [8.182189, 2.084035, 13.964628], [2.07646, 3.288275, 13.950423], [9.955299, 4.298663, 14.204883], [6.780363, -0.217837, 13.950423], [0.674634, 0.986403, 13.964628], [1.921865, 5.167483, 12.031025], [4.126161, 3.470139, 11.999324], [6.363331, 1.83747, 11.999324], [8.573577, 0.153497, 11.959036], [8.060676, 4.041766, 12.031025], [6.638104, -0.124626, 10.054107], [0.541864, 0.961521, 10.042839], [8.314959, 2.108917, 10.042839], [2.218719, 3.195064, 10.054107], [9.955299, 4.298663, 10.05216], [8.573577, 0.153497, 8.159398], [2.528284, 1.250757, 8.106982], [1.953561, 5.161718, 8.087834], [4.14395, 3.435346, 8.106982], [6.328539, 1.819681, 8.106982], [2.169267, 3.244783, 6.211598], [9.955299, 4.298663, 5.957531], [6.687556, -0.174345, 6.211598], [0.615278, 1.038885, 6.208573], [8.241545, 2.031553, 6.208573], [3.005973, 0.172131, 16.354674], [8.64643, 5.682946, 16.321763], [5.7915, 0.112781, 16.354674], [5.85085, 2.898307, 16.354674], [5.810133, 5.680385, 16.076614], [4.428411, 1.535219, 18.26191], [7.22263, -1.217777, 18.249025], [4.43886, 7.031332, 18.249025], [7.181407, 4.329438, 18.249025], [4.419086, -1.261713, 18.234285], [5.810089, 2.926825, 0.033958], [5.810133, 5.680385, 0.044137], [3.046734, 0.143613, 0.033958], [8.570429, 5.691779, 0.050619], [5.820018, 0.153541, 0.033958], [7.158646, 4.314029, 1.995759], [4.417412, -1.254404, 1.994212], [4.428411, 1.535219, 1.929167], [7.207221, -1.195016, 1.995759], [4.46162, 7.046741, 1.995759], [8.648478, 5.695507, 3.882765], [5.736391, 0.14407, 3.883014], [0.298368, 0.078596, 3.882765], [5.810133, 5.680385, 4.126195], [3.037263, 0.227239, 3.883014], [2.675356, -0.816733, 13.950423], [7.740672, 6.071774, 13.964628], [4.428411, 1.535219, 14.225594], [3.879595, 5.288996, 13.964628], [6.181467, 3.887171, 13.950423], [4.730662, -0.399701, 11.999324], [6.934958, -2.097045, 12.031025], [3.559591, 7.319004, 12.031025], [5.810133, 5.680385, 11.959036], [2.493492, 1.232968, 11.999324], [3.854713, 5.421767, 10.042839], [6.088256, 3.744911, 10.054107], [2.768567, -0.674473, 10.054107], [7.765554, 5.939003, 10.042839], [4.428411, 1.535219, 10.08272], [5.810133, 5.680385, 8.159398], [8.05491, 4.01007, 8.087834], [4.712873, -0.364908, 8.106982], [6.903262, -2.09128, 8.087834], [3.565357, 7.3507, 8.087834], [7.688189, 6.012418, 6.208573], [4.428411, 1.535219, 5.971634], [3.932078, 5.348352, 6.208573], [6.137976, 3.794363, 6.211598], [2.718847, -0.723925, 6.211598]]}}, {"cell": "Σ5(100) twist boundary with one La", "site": "in place of one Pd, 0.3 Å from site 1, with like sites only 2.55 Å apart, 11 neighbours at 2.57–3.20 Å and the next at 3.57", "energy_from_the_grain_eV": -0.78, "k_mesh": [4, 4, 2], "energy_eV": -697848.5946449627, "stress_GPa": [[0.6969, 0.0982, -0.3662], [0.0982, 0.6292, -0.1029], [-0.3662, -0.1029, -1.8092]], "total_site_moment_bohr_magnetons": 0.0, "start_made_by": "relaxation in the learned potential PET-OMat", "start_angstrom": {"symbols": ["Pd", "Pd", "Pd", "Pd", "Pd", "Pd", "Pd", "Pd", "Pd", "Pd", "Pd", "Pd", "Pd", "Pd", "Pd", "Pd", "Pd", "Pd", "Pd", "Pd", "Pd", "Pd", "Pd", "Pd", "Pd", "Pd", "Pd", "Pd", "Pd", "Pd", "Pd", "Pd", "Pd", "Pd", "Pd", "Pd", "Pd", "Pd", "Pd", "Pd", "Pd", "Pd", "Pd", "Pd", "Pd", "Pd", "Pd", "Pd", "Pd", "Pd", "Pd", "La", "Pd", "Pd", "Pd", "Pd", "Pd", "Pd", "Pd", "Pd", "Pd", "Pd", "Pd", "Pd", "Pd", "Pd", "Pd", "Pd", "Pd", "Pd", "Pd", "Pd", "Pd", "Pd", "Pd", "Pd", "Pd", "Pd", "Pd", "Pd", "Pd", "Pd", "Pd", "Pd", "Pd", "Pd", "Pd", "Pd", "Pd", "Pd", "Pd", "Pd", "Pd", "Pd", "Pd", "Pd", "Pd", "Pd", "Pd", "Pd"], "cell": [[8.290332, -2.763444, 0.0], [2.763444, 8.290332, 0.0], [0.0, 0.0, 20.149965]], "positions": [[8.623454, 2.901926, 16.335798], [3.208623, 2.953991, 16.282972], [2.989024, 5.66031, 16.309693], [0.568102, 0.007998, 16.273957], [8.636008, 0.072952, 16.053258], [10.053789, 4.315653, 18.270849], [4.508939, 4.369841, 18.243719], [7.30885, 1.587874, 18.286189], [1.752158, 1.561476, 18.207375], [1.738064, 4.2674, 18.236695], [0.378916, 0.192397, 0.039179], [8.675053, 0.184245, 0.060507], [8.66202, 2.950071, 0.049902], [3.115584, 2.955298, 0.060333], [3.147438, 5.698961, 0.059341], [1.707742, 1.584429, 2.023952], [1.733184, 4.299909, 2.016157], [10.027676, 4.338088, 1.940712], [4.524124, 4.356779, 2.015663], [7.303529, 1.558332, 1.997312], [3.19206, 2.971148, 3.925321], [3.04255, 5.713265, 3.878298], [5.903866, 2.863569, 3.894497], [8.607469, 0.16648, 4.133051], [8.637457, 3.013166, 3.896133], [8.156853, 1.983712, 13.978709], [2.105813, 3.179459, 13.958716], [9.966633, 4.138006, 14.101148], [6.556901, -0.186265, 13.926113], [0.441988, 1.016656, 13.918987], [1.875494, 5.077192, 12.022479], [4.055233, 3.381341, 12.017698], [6.25751, 1.782333, 12.01297], [8.481721, 0.122536, 11.979043], [7.972545, 3.947628, 12.029383], [6.53834, -0.153011, 10.069834], [0.462144, 0.942368, 10.071377], [8.222011, 2.055744, 10.063989], [2.138867, 3.143554, 10.061161], [9.866077, 4.260264, 10.078142], [8.494934, 0.12704, 8.171827], [2.446768, 1.217681, 8.103675], [1.862767, 5.128233, 8.103488], [4.063616, 3.405455, 8.112222], [6.260161, 1.787654, 8.112802], [2.099438, 3.211226, 6.218892], [9.916342, 4.282786, 5.989754], [6.619808, -0.211754, 6.229375], [0.524998, 1.018087, 6.239765], [8.159884, 2.017185, 6.198656], [3.25293, 0.240479, 16.313278], [8.772688, 5.816335, 16.050531], [5.900879, 0.385807, 16.358021], [5.91385, 3.016172, 16.334682], [5.750317, 5.745381, 16.057743], [4.513838, 1.607864, 18.310806], [7.330689, -1.166263, 18.218676], [4.565263, 7.071863, 18.25136], [7.256802, 4.375419, 18.234791], [4.531154, -1.186285, 18.237619], [5.889425, 2.969743, 0.072124], [5.906781, 5.719415, 0.050113], [3.120582, 0.193505, 0.061749], [8.662399, 5.724225, 0.017393], [5.908655, 0.190002, 0.053318], [7.249777, 4.352938, 2.011184], [4.499875, -1.231006, 2.002288], [4.493288, 1.568891, 1.953722], [7.280469, -1.17537, 1.999481], [4.539488, 7.08404, 1.998042], [8.717986, 5.736025, 3.9222], [5.806306, 0.182448, 3.874829], [0.371293, 0.098371, 3.895562], [5.851136, 5.69441, 4.133823], [3.110502, 0.243327, 3.897032], [2.550229, -0.703289, 13.998864], [7.490128, 5.983039, 13.799712], [4.382711, 1.513884, 14.173376], [3.886104, 5.263651, 13.947244], [6.050488, 3.726587, 13.908273], [4.579675, -0.361574, 12.013011], [6.798774, -2.120668, 12.033679], [3.480783, 7.309136, 12.026077], [5.658972, 5.642442, 11.924928], [2.412477, 1.221666, 12.042893], [3.762879, 5.365367, 10.048322], [6.004357, 3.698642, 10.060684], [2.673509, -0.684486, 10.061247], [7.661399, 5.924475, 10.085086], [4.339205, 1.506079, 10.056781], [5.735359, 5.660561, 8.179833], [7.978398, 3.984083, 8.115506], [4.627993, -0.396645, 8.109434], [6.819744, -2.117883, 8.127887], [3.48631, 7.317821, 8.114855], [7.630089, 5.977408, 6.223587], [4.394231, 1.517314, 5.985245], [3.859053, 5.316179, 6.230336], [6.060854, 3.785589, 6.240484], [2.631873, -0.748123, 6.200428]]}, "relaxed_by_dft_angstrom": {"symbols": ["Pd", "Pd", "Pd", "Pd", "Pd", "Pd", "Pd", "Pd", "Pd", "Pd", "Pd", "Pd", "Pd", "Pd", "Pd", "Pd", "Pd", "Pd", "Pd", "Pd", "Pd", "Pd", "Pd", "Pd", "Pd", "Pd", "Pd", "Pd", "Pd", "Pd", "Pd", "Pd", "Pd", "Pd", "Pd", "Pd", "Pd", "Pd", "Pd", "Pd", "Pd", "Pd", "Pd", "Pd", "Pd", "Pd", "Pd", "Pd", "Pd", "Pd", "Pd", "La", "Pd", "Pd", "Pd", "Pd", "Pd", "Pd", "Pd", "Pd", "Pd", "Pd", "Pd", "Pd", "Pd", "Pd", "Pd", "Pd", "Pd", "Pd", "Pd", "Pd", "Pd", "Pd", "Pd", "Pd", "Pd", "Pd", "Pd", "Pd", "Pd", "Pd", "Pd", "Pd", "Pd", "Pd", "Pd", "Pd", "Pd", "Pd", "Pd", "Pd", "Pd", "Pd", "Pd", "Pd", "Pd", "Pd", "Pd", "Pd"], "cell": [[8.290332, -2.763444, 0.0], [2.763444, 8.290332, 0.0], [0.0, 0.0, 20.149965]], "positions": [[8.620705, 2.878233, 16.345056], [3.198522, 2.948807, 16.289053], [2.987173, 5.652754, 16.312877], [0.557252, 0.001919, 16.269804], [8.64496, 0.072919, 16.060659], [10.047802, 4.310667, 18.273146], [4.505636, 4.368673, 18.247123], [7.303539, 1.580223, 18.295758], [1.751743, 1.552578, 18.21088], [1.735225, 4.261051, 18.246375], [0.37879, 0.188224, 0.039646], [8.671789, 0.176859, 0.064092], [8.660351, 2.945378, 0.050504], [3.114707, 2.951168, 0.065014], [3.145427, 5.693825, 0.064252], [1.705764, 1.582654, 2.030273], [1.733246, 4.295938, 2.019468], [10.027555, 4.335612, 1.937749], [4.526022, 4.355357, 2.021564], [7.301952, 1.555843, 1.996966], [3.193107, 2.969349, 3.92947], [3.043078, 5.713873, 3.880637], [5.907276, 2.860035, 3.896034], [8.601787, 0.163305, 4.132516], [8.642071, 3.007335, 3.892879], [8.151381, 1.998584, 13.97799], [2.103805, 3.195149, 13.962075], [9.964214, 4.146565, 14.098765], [6.559503, -0.175968, 13.912853], [0.447924, 1.016988, 13.917085], [1.872949, 5.084984, 12.018433], [4.054635, 3.389944, 12.017966], [6.256287, 1.789105, 12.010622], [8.488869, 0.132397, 11.979014], [7.973029, 3.94823, 12.021253], [6.540443, -0.151417, 10.073331], [0.468173, 0.947478, 10.070531], [8.222015, 2.058305, 10.058588], [2.140229, 3.148701, 10.057476], [9.870928, 4.262551, 10.076612], [8.495916, 0.127395, 8.169864], [2.448831, 1.218584, 8.100598], [1.863009, 5.129186, 8.100265], [4.065297, 3.404218, 8.110823], [6.263148, 1.78651, 8.111723], [2.100144, 3.208508, 6.219146], [9.923339, 4.284838, 5.989446], [6.622766, -0.215886, 6.227607], [0.525174, 1.016322, 6.239791], [8.158889, 2.017726, 6.196765], [3.250319, 0.235474, 16.30948], [8.739062, 5.797467, 16.046867], [5.912453, 0.38546, 16.353364], [5.910558, 3.019091, 16.340238], [5.732762, 5.74573, 16.051244], [4.512254, 1.60895, 18.309388], [7.326744, -1.177346, 18.214461], [4.560752, 7.070274, 18.253494], [7.251125, 4.374866, 18.243478], [4.527033, -1.183286, 18.237882], [5.888932, 2.969978, 0.076887], [5.90189, 5.722293, 0.053041], [3.118706, 0.191961, 0.065913], [8.65868, 5.724459, 0.020582], [5.90399, 0.188596, 0.050923], [7.251031, 4.353424, 2.011315], [4.49695, -1.230279, 2.004373], [4.490864, 1.567995, 1.957757], [7.277129, -1.178354, 1.997112], [4.537167, 7.082714, 2.00223], [8.715226, 5.733512, 3.920811], [5.803912, 0.18303, 3.874832], [0.366365, 0.096932, 3.895238], [5.84716, 5.691278, 4.136628], [3.107978, 0.240066, 3.900708], [2.581521, -0.696397, 13.985519], [7.51716, 5.968042, 13.790058], [4.385921, 1.524762, 14.168967], [3.877221, 5.288371, 13.940719], [6.041175, 3.73434, 13.910206], [4.582191, -0.357408, 12.008187], [6.812356, -2.115642, 12.022598], [3.490696, 7.31347, 12.023415], [5.664769, 5.644355, 11.925621], [2.416185, 1.231277, 12.04271], [3.767088, 5.36527, 10.047164], [6.005964, 3.702401, 10.057967], [2.673497, -0.681341, 10.059487], [7.664507, 5.927863, 10.086789], [4.341104, 1.509751, 10.054385], [5.736734, 5.661899, 8.179561], [7.980436, 3.986569, 8.11417], [4.629827, -0.396717, 8.109959], [6.822306, -2.116165, 8.128874], [3.487528, 7.317731, 8.115465], [7.633368, 5.973476, 6.224708], [4.403266, 1.516899, 5.985924], [3.86108, 5.315186, 6.232383], [6.058892, 3.784557, 6.242391], [2.634281, -0.748751, 6.20332]]}}, {"cell": "Σ5(100) twist boundary with one La", "site": "in place of one Pd, 0.2 Å from site 3, with like sites only 2.72 Å apart, 12 neighbours at 2.76–2.99 Å and the next at 3.76", "energy_from_the_grain_eV": -0.259, "k_mesh": [4, 4, 2], "energy_eV": -697848.0665604478, "stress_GPa": [[0.4914, -0.0695, -0.2062], [-0.0695, 0.5207, -0.2049], [-0.2062, -0.2049, -1.9011]], "total_site_moment_bohr_magnetons": 0.0, "start_made_by": "relaxation in the learned potential PET-OMat", "start_angstrom": {"symbols": ["Pd", "Pd", "Pd", "Pd", "Pd", "Pd", "Pd", "Pd", "Pd", "Pd", "Pd", "Pd", "Pd", "Pd", "Pd", "Pd", "Pd", "Pd", "Pd", "Pd", "Pd", "Pd", "Pd", "Pd", "Pd", "Pd", "Pd", "Pd", "Pd", "Pd", "Pd", "Pd", "Pd", "Pd", "Pd", "Pd", "Pd", "Pd", "Pd", "Pd", "Pd", "Pd", "Pd", "Pd", "Pd", "Pd", "Pd", "Pd", "Pd", "Pd", "Pd", "Pd", "Pd", "Pd", "Pd", "Pd", "Pd", "Pd", "Pd", "Pd", "Pd", "Pd", "Pd", "Pd", "Pd", "Pd", "Pd", "Pd", "Pd", "Pd", "Pd", "Pd", "Pd", "Pd", "Pd", "Pd", "Pd", "Pd", "Pd", "Pd", "La", "Pd", "Pd", "Pd", "Pd", "Pd", "Pd", "Pd", "Pd", "Pd", "Pd", "Pd", "Pd", "Pd", "Pd", "Pd", "Pd", "Pd", "Pd", "Pd"], "cell": [[8.290332, -2.763444, 0.0], [2.763444, 8.290332, 0.0], [0.0, 0.0, 20.149965]], "positions": [[8.606123, 3.02709, 16.315585], [3.132005, 3.010596, 16.316078], [3.028945, 5.738893, 16.331915], [0.349921, 0.131816, 16.332232], [8.611456, 0.19642, 16.122547], [10.0001, 4.339019, 18.287611], [4.474331, 4.369699, 18.229768], [7.259856, 1.570304, 18.229341], [1.681219, 1.597886, 18.222781], [1.690186, 4.322954, 18.227839], [0.327816, 0.20486, 0.029193], [8.609638, 0.194876, 0.029688], [8.604348, 2.948609, 0.030732], [3.069101, 2.963928, 0.030854], [3.093171, 5.71723, 0.031129], [1.66785, 1.58556, 1.985791], [1.680936, 4.302193, 1.983882], [9.981567, 4.33764, 1.916875], [4.473136, 4.362979, 1.977686], [7.25186, 1.559344, 1.977012], [3.154336, 2.967965, 3.877], [3.000083, 5.710164, 3.852], [5.8496, 2.869679, 3.86268], [8.584522, 0.169992, 4.108966], [8.586167, 3.021097, 3.869105], [8.246699, 2.049727, 13.978751], [2.082358, 3.172873, 13.96751], [9.995472, 4.254031, 14.210478], [6.768716, -0.201988, 14.045407], [0.580888, 0.977743, 13.959952], [1.912353, 5.100826, 12.040449], [4.082814, 3.336015, 12.042849], [6.35516, 1.840508, 12.030588], [8.495012, 0.144178, 11.975407], [8.052462, 4.014545, 12.041562], [6.610196, -0.143662, 10.03624], [0.508572, 0.935723, 10.043569], [8.277777, 2.080173, 10.046951], [2.175477, 3.161907, 10.049576], [9.938578, 4.253668, 10.060709], [8.558133, 0.135054, 8.135495], [2.48713, 1.217565, 8.087552], [1.918977, 5.128624, 8.074287], [4.103597, 3.422172, 8.072575], [6.30149, 1.791592, 8.086341], [2.137541, 3.21246, 6.186422], [9.936905, 4.286003, 5.943072], [6.653584, -0.209891, 6.202618], [0.576213, 1.016457, 6.20393], [8.207356, 2.008396, 6.174084], [3.08705, 0.270171, 16.321613], [8.718367, 5.746502, 16.345694], [5.771807, 0.197169, 16.346142], [5.86276, 2.890182, 16.344475], [5.854542, 5.675207, 16.118954], [4.456691, 1.585223, 18.28386], [7.249548, -1.153846, 18.234399], [4.502997, 7.097152, 18.225285], [7.211354, 4.350958, 18.225534], [4.455292, -1.217348, 18.21919], [5.849149, 2.967315, 0.028187], [5.849094, 5.720249, 0.025524], [3.078111, 0.184403, 0.025245], [8.600477, 5.726724, 0.026043], [5.851447, 0.189935, 0.025552], [7.19462, 4.351516, 1.982613], [4.446692, -1.222918, 1.982585], [4.454073, 1.569535, 1.917692], [7.233383, -1.163224, 1.97784], [4.493714, 7.087511, 1.976584], [8.674609, 5.734978, 3.881612], [5.763616, 0.181477, 3.862675], [0.322, 0.107424, 3.861728], [5.826068, 5.699817, 4.109574], [3.060906, 0.254073, 3.87705], [2.510229, -0.875674, 14.10612], [7.689127, 5.853272, 14.029624], [4.400197, 1.617866, 14.302953], [3.849694, 5.173502, 13.987728], [6.109373, 3.734351, 13.961819], [4.629968, -0.372401, 12.204039], [6.929621, -2.14359, 12.052304], [3.569682, 7.2527, 12.046621], [5.737903, 5.563294, 11.995233], [2.38664, 1.230036, 12.022786], [3.820928, 5.344186, 10.056499], [6.053694, 3.700461, 10.04564], [2.699201, -0.724297, 10.037664], [7.729831, 5.896903, 10.05263], [4.378276, 1.523076, 10.029534], [5.77482, 5.645615, 8.149068], [8.033722, 3.970024, 8.073471], [4.673348, -0.404987, 8.119433], [6.872353, -2.119448, 8.094748], [3.516637, 7.305621, 8.069826], [7.662941, 5.983479, 6.203209], [4.414802, 1.517441, 5.962414], [3.902661, 5.319924, 6.179487], [6.111254, 3.778386, 6.20377], [2.687474, -0.745712, 6.192213]]}, "relaxed_by_dft_angstrom": {"symbols": ["Pd", "Pd", "Pd", "Pd", "Pd", "Pd", "Pd", "Pd", "Pd", "Pd", "Pd", "Pd", "Pd", "Pd", "Pd", "Pd", "Pd", "Pd", "Pd", "Pd", "Pd", "Pd", "Pd", "Pd", "Pd", "Pd", "Pd", "Pd", "Pd", "Pd", "Pd", "Pd", "Pd", "Pd", "Pd", "Pd", "Pd", "Pd", "Pd", "Pd", "Pd", "Pd", "Pd", "Pd", "Pd", "Pd", "Pd", "Pd", "Pd", "Pd", "Pd", "Pd", "Pd", "Pd", "Pd", "Pd", "Pd", "Pd", "Pd", "Pd", "Pd", "Pd", "Pd", "Pd", "Pd", "Pd", "Pd", "Pd", "Pd", "Pd", "Pd", "Pd", "Pd", "Pd", "Pd", "Pd", "Pd", "Pd", "Pd", "Pd", "La", "Pd", "Pd", "Pd", "Pd", "Pd", "Pd", "Pd", "Pd", "Pd", "Pd", "Pd", "Pd", "Pd", "Pd", "Pd", "Pd", "Pd", "Pd", "Pd"], "cell": [[8.290332, -2.763444, 0.0], [2.763444, 8.290332, 0.0], [0.0, 0.0, 20.149965]], "positions": [[8.607145, 3.032158, 16.314996], [3.120995, 3.006499, 16.322121], [3.035418, 5.741021, 16.341105], [0.350448, 0.139582, 16.339272], [8.610926, 0.200919, 16.127637], [9.9986, 4.340598, 18.287891], [4.472597, 4.365896, 18.233471], [7.258955, 1.571947, 18.229249], [1.683297, 1.596458, 18.223298], [1.686469, 4.323084, 18.228103], [0.328681, 0.203689, 0.029661], [8.60794, 0.195844, 0.030794], [8.603095, 2.950334, 0.031609], [3.069022, 2.962492, 0.031067], [3.090866, 5.715929, 0.031629], [1.667291, 1.584905, 1.986276], [1.679992, 4.300944, 1.983497], [9.981884, 4.337237, 1.917138], [4.473745, 4.362128, 1.97658], [7.251308, 1.560156, 1.977424], [3.154807, 2.966904, 3.874644], [3.00183, 5.709724, 3.850284], [5.850799, 2.869827, 3.863117], [8.581322, 0.165769, 4.103386], [8.588928, 3.018955, 3.867861], [8.258064, 2.06384, 13.974766], [2.081207, 3.164578, 13.966174], [10.011023, 4.25795, 14.213092], [6.766373, -0.186753, 14.044386], [0.567821, 0.977339, 13.96116], [1.914055, 5.102996, 12.03877], [4.077554, 3.343493, 12.037026], [6.352843, 1.844946, 12.024674], [8.495647, 0.148779, 11.976649], [8.053743, 4.013667, 12.034365], [6.606654, -0.14044, 10.035621], [0.509433, 0.938196, 10.03827], [8.27828, 2.084893, 10.04449], [2.169114, 3.159403, 10.045608], [9.944499, 4.257433, 10.056019], [8.555176, 0.137118, 8.131992], [2.486747, 1.219874, 8.083854], [1.919206, 5.128182, 8.069891], [4.104072, 3.418162, 8.072493], [6.302124, 1.791369, 8.086044], [2.136575, 3.211273, 6.18234], [9.942458, 4.28632, 5.943168], [6.656785, -0.211891, 6.203354], [0.579344, 1.015551, 6.200631], [8.207764, 2.008967, 6.171252], [3.090741, 0.25614, 16.321969], [8.718643, 5.751495, 16.345148], [5.778465, 0.196903, 16.349928], [5.86196, 2.893807, 16.347263], [5.85137, 5.668234, 16.125928], [4.456659, 1.583765, 18.28081], [7.250118, -1.151483, 18.238202], [4.501453, 7.096405, 18.227223], [7.212154, 4.354224, 18.22503], [4.454544, -1.216384, 18.219379], [5.849574, 2.96571, 0.027975], [5.849106, 5.719106, 0.025602], [3.077627, 0.183779, 0.026266], [8.600336, 5.728959, 0.026793], [5.848256, 0.190508, 0.026707], [7.195276, 4.352496, 1.98391], [4.445676, -1.22303, 1.985342], [4.453356, 1.568849, 1.919638], [7.231737, -1.163317, 1.977497], [4.494589, 7.086586, 1.977214], [8.674566, 5.735222, 3.883395], [5.764557, 0.183346, 3.864963], [0.320249, 0.106095, 3.860034], [5.82607, 5.696834, 4.110903], [3.059793, 0.252434, 3.879541], [2.499282, -0.880211, 14.108212], [7.697985, 5.832235, 14.026478], [4.401222, 1.635266, 14.30815], [3.846708, 5.167663, 13.995181], [6.106674, 3.731651, 13.960077], [4.622785, -0.370716, 12.231186], [6.934009, -2.140641, 12.04931], [3.567814, 7.250324, 12.040708], [5.735691, 5.558425, 11.992884], [2.378916, 1.228379, 12.020105], [3.820999, 5.33823, 10.051808], [6.053318, 3.700011, 10.039446], [2.700903, -0.72507, 10.035532], [7.732236, 5.903751, 10.053693], [4.373403, 1.516566, 10.032782], [5.775288, 5.642917, 8.149328], [8.034819, 3.972021, 8.07367], [4.672681, -0.403885, 8.109231], [6.876571, -2.118928, 8.093901], [3.52149, 7.304756, 8.067333], [7.667331, 5.976413, 6.20707], [4.417629, 1.521304, 5.962226], [3.90398, 5.316637, 6.177561], [6.110265, 3.777567, 6.204714], [2.692681, -0.749887, 6.193708]]}}], "run_times": ["r²SCAN equation of state in the DFT code (1 atoms): 6 s on 16 vCPUs (AMD EPYC).", "vibrations with the learned potential PET-OMat (108 atoms): 68 s on 16 vCPUs (Intel Xeon).", "search for sites, and vibrations, with the learned potential PET-OMat, 4 runs (88 to 108 atoms): 109 to 216 s each on 16 vCPUs (AMD EPYC, Intel Xeon).", "r²SCAN relaxation, 14 runs (88 to 108 atoms): 31 to 1,139 s each on 16 vCPUs (AMD EPYC, Intel Xeon).", "search for the boundary's structure with the learned potential PET-OMat, 3 runs (88 to 100 atoms): 54 to 67 s each on 16 vCPUs (AMD EPYC, Intel Xeon)."]}